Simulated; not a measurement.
{"series": "Added O atoms in amorphous In–Ga–Zn oxides in which Zn is 1/6 of the cations", "what_changes": "how much of the rest is Ga, in place of In, and the rate of cooling where the members' names differ in it", "about": "These values are gathered from the members' own records, and the series may have further members that aren't given here. A pair of members is compared in the methods that have both. The methods disagree on it if two put it in opposite orders, each by more than any stated margin, and it's otherwise too close to tell if one is within that margin. Signs are counted likewise. A percentage is null where the mean size is within the margin. Agreement between methods doesn't show that they're right.", "quantities": [{"quantity": "the mean over sites of the barrier of the lowest hop found at charge −2 (the spare oxide ion moves on), in eV", "methods_and_checks": ["Plane-wave PAW DFT in our DFT code, in periodic amorphous cells of about 72 metal atoms that a learned potential quenched and r²SCAN relaxed. r²SCAN found the structures, and the hybrids are single points there. DD-PBE0 has 1/ε∞ of exact exchange, and HISS is a double range-separated hybrid. Each site is an O that was chosen at random, apart from its cell's others. \"HSE06, relaxed\" is no single point, but has each structure converged again in HSE06. At each charge DFT relaxed starting structures about the site. Where a first round of those gave a form of the wanted sort, with an even number of electrons, a learned potential proposed more. The lowest form of that sort was taken, which needn't be the lowest in the cell. Where hops were searched, it then settled, step by step, into any lower minimum that it reaches with its charge kept, either over less than 0.2 eV or, if that minimum is no hop away, by a way no higher than its lowest hop. The film wasn't annealed about it. At −2 the added O is an oxide ion like the rest, and is taken to be the one that is left over when all O are matched to the perfect film's sites by the least movement. At 0 two O are bonded, as a peroxide. The first starts lay within about 3.5 Å of the chosen O, and were followed wherever they relaxed to. The charge −1, which has one hole within 4.2 Å of the added O, was searched from their forms. A single hole counts as trapped if two atoms have at least 0.45 of its spin in r²SCAN, by Hirshfeld's moments. r²SCAN tends to spread a hole, and to distort the film too little about it. It may find none where a hybrid would, and the hybrids' single points may bind one too weakly. That, or a missed form, would make the correlation energy U too low. So a hole was also relaxed in HSE06 directly, with the metals pushed back from one O near the defect, and the spin set there. It began from r²SCAN's lowest minimum, or from the form with no hole, and r²SCAN's starts may include its result. In \"HSE06, relaxed\", levels and comparisons between sites take the lower of the two forms, unless that hole went over 4.2 Å away. Where it's over 0.1 eV the lower, those comparisons leave out the other methods' values that involve this charge, as a film's means always do. They leave out those values in every method where HSE06's hole didn't stay at the defect, and r²SCAN's lies over 0.2 eV above one that spread or went elsewhere. A hop moves the defect by over 1.5 Å, or changes which anions are bonded to each other. It keeps its charge all the way, and in r²SCAN has a barrier back of at least 0.15 eV. Ways on which the charge leaves for a band weren't aimed at, and don't count. An oxide ion often moves by pushing on the next, so any O within 3 Å of it may make that move. But where the spare's own place moves no more than 1.5 Å, it's called a rearrangement, and isn't ranked among the ion's hops. A peroxide's paths were searched without spin, so a lower one on which its two holes part would be missed. A hop's barrier is r²SCAN's highest saddle over the start, with no zero-point energy or correction for images. Where it has several, those within 0.1 eV of that one were tested too, and some lower ones, as where its prefactor is large. So was every saddle at which a peroxide's bond is over 1.6 Å long, or shared with a third O, as the hybrids raise those. Its rate adds the waiting time over any of them that lengthens the wait by a quarter or more in some method. An untested one may still be the slowest. A rate is along that one way, and counts no time in any minimum but the start. A hop's end may fall further. A single hop may be undone, so these aren't the activation energies of diffusion. A hop is a site's lowest of its sort in r²SCAN, even where the defect would sooner ionise. A site has no value where none of that sort was converged, and may have none where its search suggests a lower one, so those that have one needn't be typical. Nor has it one in a method in which the hop is shallow, with a filled level at its start or a counted saddle over the conduction edge or within 0.3 eV of it. Of a site's hops that end with the same sort of bonds among anions, only the lowest counts, and none does where a lower way was left unjoined. Two sites that lead to one form and hop count once. The methods share their sites, so they can agree on a difference that is only the sites' scatter. At 14 sites of seven such defects in two compositions, r²SCAN's search was repeated with about twice the starts and paths. Two, of F and Cl in an O's place, found lower starts and hadn't ended. Of the others' 14 lowest barriers, eight stayed within 0.05 eV, and six fell, by 3 to 23%, so a lower hop is often missed. Converged again in cells four times as large, in r²SCAN at the lower cutoff, 13 barriers moved by 0.06 eV (root mean square; 4% of their mean), and one of them by about 20%. Another, which moves 26 atoms, didn't converge there. At the same structures, 94 r²SCAN barriers, none of them O₂'s, differed in VASP by 0.05 eV (root mean square; 4% of their mean), and the oxide ion's by 9%. Against the RPA at the same structures, 131 barriers of F, Cl, N₂ and the oxide ion differed by 8% in r²SCAN, 4% in HSE06, 5% in DD-PBE0 and 14% in HISS (root mean squares, over their mean of 1.3 eV). But 31 of a peroxide were on average 5% under the RPA's in r²SCAN, and 28% over it in HSE06, 33% in DD-PBE0 and 55% in HISS. These defects' prefactors weren't tested, and nor was the harmonic approximation. We know of no measured barrier or rate that is surely this defect's, so these values are unchecked."], "members": [{"member": "In:Ga:Zn = 5:0:1, cooled at 30 K/ps", "note": "Over 11 of 14 sites, with a standard error of about 0.09. Those that have it needn't be typical. At 8 of them, in some method and with electrons at the conduction edge, the defect may sooner change its charge.", "r²SCAN": 0.8, "HSE06": 0.82, "DD-PBE0": 0.82, "HISS": 0.9, "HSE06, relaxed": 0.82}, {"member": "In:Ga:Zn = 4:1:1, cooled at 10 K/ps", "note": "Over 10 of 14 sites, with a standard error of about 0.11. At 7 of them, in some method and with electrons at the conduction edge, the defect may sooner change its charge.", "r²SCAN": 0.82, "HSE06": 0.87, "DD-PBE0": 0.87, "HISS": 0.98, "HSE06, relaxed": 0.86}, {"member": "In:Ga:Zn = 3:2:1, cooled at 10 K/ps", "note": "Over 12 of 16 sites, with a standard error of about 0.11. At 4 of them, in some method and with electrons at the conduction edge, the defect may sooner change its charge.", "r²SCAN": 0.79, "HSE06": 0.84, "DD-PBE0": 0.85, "HISS": 0.92, "HSE06, relaxed": 0.83}, {"member": "In:Ga:Zn = 2:3:1, cooled at 10 K/ps", "note": "Over 15 of 16 sites, with a standard error of about 0.08. At 3 of them, in some method and with electrons at the conduction edge, the defect may sooner change its charge.", "r²SCAN": 0.85, "HSE06": 0.85, "DD-PBE0": 0.86, "HISS": 0.91, "HSE06, relaxed": 0.85}, {"member": "In:Ga:Zn = 1:4:1, cooled at 10 K/ps", "note": "Over 15 of 16 sites, with a standard error of about 0.09. At 1 of them, in some method and with electrons at the conduction edge, the defect may sooner change its charge.", "r²SCAN": 0.82, "HSE06": 0.87, "DD-PBE0": 0.9, "HISS": 0.99, "HSE06, relaxed": 0.87}, {"member": "In:Ga:Zn = 0:5:1, cooled at 10 K/ps", "note": "Over 12 of 16 sites, with a standard error of about 0.10.", "r²SCAN": 0.96, "HSE06": 1.0, "DD-PBE0": 1.04, "HISS": 1.11, "HSE06, relaxed": 1.01}], "agreement": {"margin": 0.15, "all methods": {"on_each_member's_sign": {"agree": 6, "disagree": 0}, "on_each_pair's_order": {"agree": 2, "disagree": 0, "too_close_to_tell": 13}}, "HSE06 against r²SCAN": {"on_each_member's_sign": {"agree": 6, "disagree": 0}, "on_each_pair's_order": {"agree": 2, "disagree": 0, "too_close_to_tell": 13}, "mean_difference": 0.035, "mean_absolute_difference_as_percent_of_the_mean_size": 4.2, "mean_absolute_difference_in_changes_between_members_as_percent_of_their_mean_size": null}, "DD-PBE0 against r²SCAN": {"on_each_member's_sign": {"agree": 6, "disagree": 0}, "on_each_pair's_order": {"agree": 2, "disagree": 0, "too_close_to_tell": 13}, "mean_difference": 0.05, "mean_absolute_difference_as_percent_of_the_mean_size": 6.0, "mean_absolute_difference_in_changes_between_members_as_percent_of_their_mean_size": null}, "HISS against r²SCAN": {"on_each_member's_sign": {"agree": 6, "disagree": 0}, "on_each_pair's_order": {"agree": 2, "disagree": 0, "too_close_to_tell": 13}, "mean_difference": 0.128, "mean_absolute_difference_as_percent_of_the_mean_size": 15.3, "mean_absolute_difference_in_changes_between_members_as_percent_of_their_mean_size": null}, "HSE06, relaxed against r²SCAN": {"on_each_member's_sign": {"agree": 6, "disagree": 0}, "on_each_pair's_order": {"agree": 2, "disagree": 0, "too_close_to_tell": 13}, "mean_difference": 0.0333, "mean_absolute_difference_as_percent_of_the_mean_size": 4.0, "mean_absolute_difference_in_changes_between_members_as_percent_of_their_mean_size": null}}}, {"quantity": "the mean over sites of log10 of the rate per second of the lowest hop found at charge −2 (the spare oxide ion moves on), at 400 °C", "methods_and_checks": ["Plane-wave PAW DFT in our DFT code, in periodic amorphous cells of about 72 metal atoms that a learned potential quenched and r²SCAN relaxed. r²SCAN found the structures, and the hybrids are single points there. DD-PBE0 has 1/ε∞ of exact exchange, and HISS is a double range-separated hybrid. Each site is an O that was chosen at random, apart from its cell's others. \"HSE06, relaxed\" is no single point, but has each structure converged again in HSE06. At each charge DFT relaxed starting structures about the site. Where a first round of those gave a form of the wanted sort, with an even number of electrons, a learned potential proposed more. The lowest form of that sort was taken, which needn't be the lowest in the cell. Where hops were searched, it then settled, step by step, into any lower minimum that it reaches with its charge kept, either over less than 0.2 eV or, if that minimum is no hop away, by a way no higher than its lowest hop. The film wasn't annealed about it. At −2 the added O is an oxide ion like the rest, and is taken to be the one that is left over when all O are matched to the perfect film's sites by the least movement. At 0 two O are bonded, as a peroxide. The first starts lay within about 3.5 Å of the chosen O, and were followed wherever they relaxed to. The charge −1, which has one hole within 4.2 Å of the added O, was searched from their forms. A single hole counts as trapped if two atoms have at least 0.45 of its spin in r²SCAN, by Hirshfeld's moments. r²SCAN tends to spread a hole, and to distort the film too little about it. It may find none where a hybrid would, and the hybrids' single points may bind one too weakly. That, or a missed form, would make the correlation energy U too low. So a hole was also relaxed in HSE06 directly, with the metals pushed back from one O near the defect, and the spin set there. It began from r²SCAN's lowest minimum, or from the form with no hole, and r²SCAN's starts may include its result. In \"HSE06, relaxed\", levels and comparisons between sites take the lower of the two forms, unless that hole went over 4.2 Å away. Where it's over 0.1 eV the lower, those comparisons leave out the other methods' values that involve this charge, as a film's means always do. They leave out those values in every method where HSE06's hole didn't stay at the defect, and r²SCAN's lies over 0.2 eV above one that spread or went elsewhere. A hop moves the defect by over 1.5 Å, or changes which anions are bonded to each other. It keeps its charge all the way, and in r²SCAN has a barrier back of at least 0.15 eV. Ways on which the charge leaves for a band weren't aimed at, and don't count. An oxide ion often moves by pushing on the next, so any O within 3 Å of it may make that move. But where the spare's own place moves no more than 1.5 Å, it's called a rearrangement, and isn't ranked among the ion's hops. A peroxide's paths were searched without spin, so a lower one on which its two holes part would be missed. A hop's barrier is r²SCAN's highest saddle over the start, with no zero-point energy or correction for images. Where it has several, those within 0.1 eV of that one were tested too, and some lower ones, as where its prefactor is large. So was every saddle at which a peroxide's bond is over 1.6 Å long, or shared with a third O, as the hybrids raise those. Its rate adds the waiting time over any of them that lengthens the wait by a quarter or more in some method. An untested one may still be the slowest. A rate is along that one way, and counts no time in any minimum but the start. A hop's end may fall further. A single hop may be undone, so these aren't the activation energies of diffusion. A hop is a site's lowest of its sort in r²SCAN, even where the defect would sooner ionise. A site has no value where none of that sort was converged, and may have none where its search suggests a lower one, so those that have one needn't be typical. Nor has it one in a method in which the hop is shallow, with a filled level at its start or a counted saddle over the conduction edge or within 0.3 eV of it. Of a site's hops that end with the same sort of bonds among anions, only the lowest counts, and none does where a lower way was left unjoined. Rates are from harmonic transition-state theory with quantum modes and no thermal expansion, times Skodje and Truhlar's tunnelling factor for a parabolic barrier. A prefactor is one saddle's rate divided by exp(−barrier/kT), so it includes the zero-point energy, which the barrier leaves out. Every method's rate has r²SCAN's prefactor, in which any other mode within 15 cm⁻¹ of zero counts as 15. Two sites that lead to one form and hop count once. The methods share their sites, so they can agree on a difference that is only the sites' scatter. At 14 sites of seven such defects in two compositions, r²SCAN's search was repeated with about twice the starts and paths. Two, of F and Cl in an O's place, found lower starts and hadn't ended. Of the others' 14 lowest barriers, eight stayed within 0.05 eV, and six fell, by 3 to 23%, so a lower hop is often missed. Converged again in cells four times as large, in r²SCAN at the lower cutoff, 13 barriers moved by 0.06 eV (root mean square; 4% of their mean), and one of them by about 20%. Another, which moves 26 atoms, didn't converge there. At the same structures, 94 r²SCAN barriers, none of them O₂'s, differed in VASP by 0.05 eV (root mean square; 4% of their mean), and the oxide ion's by 9%. Against the RPA at the same structures, 131 barriers of F, Cl, N₂ and the oxide ion differed by 8% in r²SCAN, 4% in HSE06, 5% in DD-PBE0 and 14% in HISS (root mean squares, over their mean of 1.3 eV). But 31 of a peroxide were on average 5% under the RPA's in r²SCAN, and 28% over it in HSE06, 33% in DD-PBE0 and 55% in HISS. These defects' prefactors weren't tested, and nor was the harmonic approximation. We know of no measured barrier or rate that is surely this defect's, so these values are unchecked."], "members": [{"member": "In:Ga:Zn = 5:0:1, cooled at 30 K/ps", "note": "Over 11 of 14 sites, with a standard error of about 0.68. Those that have it needn't be typical. At 8 of them, in some method and with electrons at the conduction edge, the defect may sooner change its charge.", "r²SCAN": 7.1, "HSE06": 6.9, "DD-PBE0": 6.9, "HISS": 6.3, "HSE06, relaxed": 7.0}, {"member": "In:Ga:Zn = 4:1:1, cooled at 10 K/ps", "note": "Over 10 of 14 sites, with a standard error of about 0.75. At 7 of them, in some method and with electrons at the conduction edge, the defect may sooner change its charge.", "r²SCAN": 7.0, "HSE06": 6.7, "DD-PBE0": 6.7, "HISS": 5.9, "HSE06, relaxed": 6.7}, {"member": "In:Ga:Zn = 3:2:1, cooled at 10 K/ps", "note": "Over 12 of 16 sites, with a standard error of about 0.69. At 4 of them, in some method and with electrons at the conduction edge, the defect may sooner change its charge.", "r²SCAN": 7.0, "HSE06": 6.6, "DD-PBE0": 6.6, "HISS": 6.0, "HSE06, relaxed": 6.7}, {"member": "In:Ga:Zn = 2:3:1, cooled at 10 K/ps", "note": "Over 15 of 16 sites, with a standard error of about 0.62. At 3 of them, in some method and with electrons at the conduction edge, the defect may sooner change its charge.", "r²SCAN": 6.5, "HSE06": 6.5, "DD-PBE0": 6.4, "HISS": 6.1, "HSE06, relaxed": 6.5}, {"member": "In:Ga:Zn = 1:4:1, cooled at 10 K/ps", "note": "Over 15 of 16 sites, with a standard error of about 0.68. At 1 of them, in some method and with electrons at the conduction edge, the defect may sooner change its charge. At 1 of the 16 sites the hop is too fast for the theory in some method, and the mean takes its formula's rate all the same, up to kT/h.", "r²SCAN": 6.8, "HSE06": 6.4, "DD-PBE0": 6.2, "HISS": 5.5, "HSE06, relaxed": 6.5}, {"member": "In:Ga:Zn = 0:5:1, cooled at 10 K/ps", "note": "Over 12 of 16 sites, with a standard error of about 0.68.", "r²SCAN": 6.1, "HSE06": 5.8, "DD-PBE0": 5.5, "HISS": 4.9, "HSE06, relaxed": 5.7}], "agreement": {"margin": 1.06, "all methods": {"on_each_member's_sign": {"agree": 6, "disagree": 0}, "on_each_pair's_order": {"agree": 0, "disagree": 0, "too_close_to_tell": 15}}, "HSE06 against r²SCAN": {"on_each_member's_sign": {"agree": 6, "disagree": 0}, "on_each_pair's_order": {"agree": 0, "disagree": 0, "too_close_to_tell": 15}, "mean_difference": -0.267, "mean_absolute_difference_as_percent_of_the_mean_size": 4.0, "mean_absolute_difference_in_changes_between_members_as_percent_of_their_mean_size": null}, "DD-PBE0 against r²SCAN": {"on_each_member's_sign": {"agree": 6, "disagree": 0}, "on_each_pair's_order": {"agree": 0, "disagree": 0, "too_close_to_tell": 15}, "mean_difference": -0.367, "mean_absolute_difference_as_percent_of_the_mean_size": 5.4, "mean_absolute_difference_in_changes_between_members_as_percent_of_their_mean_size": null}, "HISS against r²SCAN": {"on_each_member's_sign": {"agree": 6, "disagree": 0}, "on_each_pair's_order": {"agree": 0, "disagree": 0, "too_close_to_tell": 15}, "mean_difference": -0.967, "mean_absolute_difference_as_percent_of_the_mean_size": 14.3, "mean_absolute_difference_in_changes_between_members_as_percent_of_their_mean_size": null}, "HSE06, relaxed against r²SCAN": {"on_each_member's_sign": {"agree": 6, "disagree": 0}, "on_each_pair's_order": {"agree": 0, "disagree": 0, "too_close_to_tell": 15}, "mean_difference": -0.233, "mean_absolute_difference_as_percent_of_the_mean_size": 3.5, "mean_absolute_difference_in_changes_between_members_as_percent_of_their_mean_size": null}}}, {"quantity": "the mean over sites of the barrier of the lowest hop found at charge 0 (the O–O bond passes to another pair of O), in eV", "methods_and_checks": ["Plane-wave PAW DFT in our DFT code, in periodic amorphous cells of about 72 metal atoms that a learned potential quenched and r²SCAN relaxed. r²SCAN found the structures, and the hybrids are single points there. DD-PBE0 has 1/ε∞ of exact exchange, and HISS is a double range-separated hybrid. Each site is an O that was chosen at random, apart from its cell's others. \"HSE06, relaxed\" is no single point, but has each structure converged again in HSE06. At each charge DFT relaxed starting structures about the site. Where a first round of those gave a form of the wanted sort, with an even number of electrons, a learned potential proposed more. The lowest form of that sort was taken, which needn't be the lowest in the cell. Where hops were searched, it then settled, step by step, into any lower minimum that it reaches with its charge kept, either over less than 0.2 eV or, if that minimum is no hop away, by a way no higher than its lowest hop. The film wasn't annealed about it. At −2 the added O is an oxide ion like the rest, and is taken to be the one that is left over when all O are matched to the perfect film's sites by the least movement. At 0 two O are bonded, as a peroxide. The first starts lay within about 3.5 Å of the chosen O, and were followed wherever they relaxed to. The charge −1, which has one hole within 4.2 Å of the added O, was searched from their forms. A single hole counts as trapped if two atoms have at least 0.45 of its spin in r²SCAN, by Hirshfeld's moments. r²SCAN tends to spread a hole, and to distort the film too little about it. It may find none where a hybrid would, and the hybrids' single points may bind one too weakly. That, or a missed form, would make the correlation energy U too low. So a hole was also relaxed in HSE06 directly, with the metals pushed back from one O near the defect, and the spin set there. It began from r²SCAN's lowest minimum, or from the form with no hole, and r²SCAN's starts may include its result. In \"HSE06, relaxed\", levels and comparisons between sites take the lower of the two forms, unless that hole went over 4.2 Å away. Where it's over 0.1 eV the lower, those comparisons leave out the other methods' values that involve this charge, as a film's means always do. They leave out those values in every method where HSE06's hole didn't stay at the defect, and r²SCAN's lies over 0.2 eV above one that spread or went elsewhere. A hop moves the defect by over 1.5 Å, or changes which anions are bonded to each other. It keeps its charge all the way, and in r²SCAN has a barrier back of at least 0.15 eV. Ways on which the charge leaves for a band weren't aimed at, and don't count. An oxide ion often moves by pushing on the next, so any O within 3 Å of it may make that move. But where the spare's own place moves no more than 1.5 Å, it's called a rearrangement, and isn't ranked among the ion's hops. A peroxide's paths were searched without spin, so a lower one on which its two holes part would be missed. A hop's barrier is r²SCAN's highest saddle over the start, with no zero-point energy or correction for images. Where it has several, those within 0.1 eV of that one were tested too, and some lower ones, as where its prefactor is large. So was every saddle at which a peroxide's bond is over 1.6 Å long, or shared with a third O, as the hybrids raise those. Its rate adds the waiting time over any of them that lengthens the wait by a quarter or more in some method. An untested one may still be the slowest. A rate is along that one way, and counts no time in any minimum but the start. A hop's end may fall further. A single hop may be undone, so these aren't the activation energies of diffusion. A hop is a site's lowest of its sort in r²SCAN, even where the defect would sooner ionise. A site has no value where none of that sort was converged, and may have none where its search suggests a lower one, so those that have one needn't be typical. Nor has it one in a method in which the hop is shallow, with a filled level at its start or a counted saddle over the conduction edge or within 0.3 eV of it. Of a site's hops that end with the same sort of bonds among anions, only the lowest counts, and none does where a lower way was left unjoined. Two sites that lead to one form and hop count once. The methods share their sites, so they can agree on a difference that is only the sites' scatter. At 14 sites of seven such defects in two compositions, r²SCAN's search was repeated with about twice the starts and paths. Two, of F and Cl in an O's place, found lower starts and hadn't ended. Of the others' 14 lowest barriers, eight stayed within 0.05 eV, and six fell, by 3 to 23%, so a lower hop is often missed. Converged again in cells four times as large, in r²SCAN at the lower cutoff, 13 barriers moved by 0.06 eV (root mean square; 4% of their mean), and one of them by about 20%. Another, which moves 26 atoms, didn't converge there. At the same structures, 94 r²SCAN barriers, none of them O₂'s, differed in VASP by 0.05 eV (root mean square; 4% of their mean), and the oxide ion's by 9%. Against the RPA at the same structures, 131 barriers of F, Cl, N₂ and the oxide ion differed by 8% in r²SCAN, 4% in HSE06, 5% in DD-PBE0 and 14% in HISS (root mean squares, over their mean of 1.3 eV). But 31 of a peroxide were on average 5% under the RPA's in r²SCAN, and 28% over it in HSE06, 33% in DD-PBE0 and 55% in HISS. These defects' prefactors weren't tested, and nor was the harmonic approximation. We know of no measured barrier or rate that is surely this defect's, so these values are unchecked."], "members": [{"member": "In:Ga:Zn = 5:0:1, cooled at 30 K/ps", "note": "Over 13 of 14 sites, with a standard error of about 0.06. At 13 of them, in some method and with electrons at the conduction edge, the defect may sooner change its charge.", "r²SCAN": 1.08, "HSE06": 1.52, "DD-PBE0": 1.52, "HISS": 1.9, "HSE06, relaxed": 1.52}, {"member": "In:Ga:Zn = 4:1:1, cooled at 10 K/ps", "note": "Over 14 of 14 sites, with a standard error of about 0.05. At 14 of them, in some method and with electrons at the conduction edge, the defect may sooner change its charge.", "r²SCAN": 0.97, "HSE06": 1.4, "DD-PBE0": 1.43, "HISS": 1.75}, {"member": "In:Ga:Zn = 3:2:1, cooled at 10 K/ps", "note": "Over 16 of 16 sites, with a standard error of about 0.07. At 16 of them, in some method and with electrons at the conduction edge, the defect may sooner change its charge.", "r²SCAN": 1.06, "HSE06": 1.45, "DD-PBE0": 1.5, "HISS": 1.78, "HSE06, relaxed": 1.46}, {"member": "In:Ga:Zn = 2:3:1, cooled at 10 K/ps", "note": "Over 13 of 16 sites, with a standard error of about 0.07. At 13 of them, in some method and with electrons at the conduction edge, the defect may sooner change its charge.", "r²SCAN": 1.07, "HSE06": 1.42, "DD-PBE0": 1.49, "HISS": 1.73, "HSE06, relaxed": 1.43}, {"member": "In:Ga:Zn = 1:4:1, cooled at 10 K/ps", "note": "Over 16 of 16 sites, with a standard error of about 0.07. At 16 of them, in some method and with electrons at the conduction edge, the defect may sooner change its charge.", "r²SCAN": 1.04, "HSE06": 1.41, "DD-PBE0": 1.51, "HISS": 1.73, "HSE06, relaxed": 1.42}, {"member": "In:Ga:Zn = 0:5:1, cooled at 10 K/ps", "note": "Over 16 of 16 sites, with a standard error of about 0.06. At 16 of them, in some method and with electrons at the conduction edge, the defect may sooner change its charge.", "r²SCAN": 1.03, "HSE06": 1.4, "DD-PBE0": 1.53, "HISS": 1.74, "HSE06, relaxed": 1.4}], "agreement": {"margin": 0.11, "all methods": {"on_each_member's_sign": {"agree": 6, "disagree": 0}, "on_each_pair's_order": {"agree": 0, "disagree": 0, "too_close_to_tell": 15}}, "HSE06 against r²SCAN": {"on_each_member's_sign": {"agree": 6, "disagree": 0}, "on_each_pair's_order": {"agree": 0, "disagree": 0, "too_close_to_tell": 15}, "mean_difference": 0.392, "mean_absolute_difference_as_percent_of_the_mean_size": 37.6, "mean_absolute_difference_in_changes_between_members_as_percent_of_their_mean_size": null}, "DD-PBE0 against r²SCAN": {"on_each_member's_sign": {"agree": 6, "disagree": 0}, "on_each_pair's_order": {"agree": 0, "disagree": 0, "too_close_to_tell": 15}, "mean_difference": 0.455, "mean_absolute_difference_as_percent_of_the_mean_size": 43.7, "mean_absolute_difference_in_changes_between_members_as_percent_of_their_mean_size": null}, "HISS against r²SCAN": {"on_each_member's_sign": {"agree": 6, "disagree": 0}, "on_each_pair's_order": {"agree": 0, "disagree": 0, "too_close_to_tell": 15}, "mean_difference": 0.73, "mean_absolute_difference_as_percent_of_the_mean_size": 70.1, "mean_absolute_difference_in_changes_between_members_as_percent_of_their_mean_size": null}, "HSE06, relaxed against r²SCAN": {"on_each_member's_sign": {"agree": 5, "disagree": 0}, "on_each_pair's_order": {"agree": 0, "disagree": 0, "too_close_to_tell": 10}, "mean_difference": 0.39, "mean_absolute_difference_as_percent_of_the_mean_size": 36.9, "mean_absolute_difference_in_changes_between_members_as_percent_of_their_mean_size": null}}}, {"quantity": "the mean over sites of log10 of the rate per second of the lowest hop found at charge 0 (the O–O bond passes to another pair of O), at 400 °C", "methods_and_checks": ["Plane-wave PAW DFT in our DFT code, in periodic amorphous cells of about 72 metal atoms that a learned potential quenched and r²SCAN relaxed. r²SCAN found the structures, and the hybrids are single points there. DD-PBE0 has 1/ε∞ of exact exchange, and HISS is a double range-separated hybrid. Each site is an O that was chosen at random, apart from its cell's others. \"HSE06, relaxed\" is no single point, but has each structure converged again in HSE06. At each charge DFT relaxed starting structures about the site. Where a first round of those gave a form of the wanted sort, with an even number of electrons, a learned potential proposed more. The lowest form of that sort was taken, which needn't be the lowest in the cell. Where hops were searched, it then settled, step by step, into any lower minimum that it reaches with its charge kept, either over less than 0.2 eV or, if that minimum is no hop away, by a way no higher than its lowest hop. The film wasn't annealed about it. At −2 the added O is an oxide ion like the rest, and is taken to be the one that is left over when all O are matched to the perfect film's sites by the least movement. At 0 two O are bonded, as a peroxide. The first starts lay within about 3.5 Å of the chosen O, and were followed wherever they relaxed to. The charge −1, which has one hole within 4.2 Å of the added O, was searched from their forms. A single hole counts as trapped if two atoms have at least 0.45 of its spin in r²SCAN, by Hirshfeld's moments. r²SCAN tends to spread a hole, and to distort the film too little about it. It may find none where a hybrid would, and the hybrids' single points may bind one too weakly. That, or a missed form, would make the correlation energy U too low. So a hole was also relaxed in HSE06 directly, with the metals pushed back from one O near the defect, and the spin set there. It began from r²SCAN's lowest minimum, or from the form with no hole, and r²SCAN's starts may include its result. In \"HSE06, relaxed\", levels and comparisons between sites take the lower of the two forms, unless that hole went over 4.2 Å away. Where it's over 0.1 eV the lower, those comparisons leave out the other methods' values that involve this charge, as a film's means always do. They leave out those values in every method where HSE06's hole didn't stay at the defect, and r²SCAN's lies over 0.2 eV above one that spread or went elsewhere. A hop moves the defect by over 1.5 Å, or changes which anions are bonded to each other. It keeps its charge all the way, and in r²SCAN has a barrier back of at least 0.15 eV. Ways on which the charge leaves for a band weren't aimed at, and don't count. An oxide ion often moves by pushing on the next, so any O within 3 Å of it may make that move. But where the spare's own place moves no more than 1.5 Å, it's called a rearrangement, and isn't ranked among the ion's hops. A peroxide's paths were searched without spin, so a lower one on which its two holes part would be missed. A hop's barrier is r²SCAN's highest saddle over the start, with no zero-point energy or correction for images. Where it has several, those within 0.1 eV of that one were tested too, and some lower ones, as where its prefactor is large. So was every saddle at which a peroxide's bond is over 1.6 Å long, or shared with a third O, as the hybrids raise those. Its rate adds the waiting time over any of them that lengthens the wait by a quarter or more in some method. An untested one may still be the slowest. A rate is along that one way, and counts no time in any minimum but the start. A hop's end may fall further. A single hop may be undone, so these aren't the activation energies of diffusion. A hop is a site's lowest of its sort in r²SCAN, even where the defect would sooner ionise. A site has no value where none of that sort was converged, and may have none where its search suggests a lower one, so those that have one needn't be typical. Nor has it one in a method in which the hop is shallow, with a filled level at its start or a counted saddle over the conduction edge or within 0.3 eV of it. Of a site's hops that end with the same sort of bonds among anions, only the lowest counts, and none does where a lower way was left unjoined. Rates are from harmonic transition-state theory with quantum modes and no thermal expansion, times Skodje and Truhlar's tunnelling factor for a parabolic barrier. A prefactor is one saddle's rate divided by exp(−barrier/kT), so it includes the zero-point energy, which the barrier leaves out. Every method's rate has r²SCAN's prefactor, in which any other mode within 15 cm⁻¹ of zero counts as 15. Two sites that lead to one form and hop count once. The methods share their sites, so they can agree on a difference that is only the sites' scatter. At 14 sites of seven such defects in two compositions, r²SCAN's search was repeated with about twice the starts and paths. Two, of F and Cl in an O's place, found lower starts and hadn't ended. Of the others' 14 lowest barriers, eight stayed within 0.05 eV, and six fell, by 3 to 23%, so a lower hop is often missed. Converged again in cells four times as large, in r²SCAN at the lower cutoff, 13 barriers moved by 0.06 eV (root mean square; 4% of their mean), and one of them by about 20%. Another, which moves 26 atoms, didn't converge there. At the same structures, 94 r²SCAN barriers, none of them O₂'s, differed in VASP by 0.05 eV (root mean square; 4% of their mean), and the oxide ion's by 9%. Against the RPA at the same structures, 131 barriers of F, Cl, N₂ and the oxide ion differed by 8% in r²SCAN, 4% in HSE06, 5% in DD-PBE0 and 14% in HISS (root mean squares, over their mean of 1.3 eV). But 31 of a peroxide were on average 5% under the RPA's in r²SCAN, and 28% over it in HSE06, 33% in DD-PBE0 and 55% in HISS. These defects' prefactors weren't tested, and nor was the harmonic approximation. We know of no measured barrier or rate that is surely this defect's, so these values are unchecked."], "members": [{"member": "In:Ga:Zn = 5:0:1, cooled at 30 K/ps", "note": "Over 13 of 14 sites, with a standard error of about 0.34. At 13 of them, in some method and with electrons at the conduction edge, the defect may sooner change its charge.", "r²SCAN": 5.3, "HSE06": 2.0, "DD-PBE0": 1.9, "HISS": -0.9, "HSE06, relaxed": 2.0}, {"member": "In:Ga:Zn = 4:1:1, cooled at 10 K/ps", "note": "Over 14 of 14 sites, with a standard error of about 0.38. At 14 of them, in some method and with electrons at the conduction edge, the defect may sooner change its charge.", "r²SCAN": 6.0, "HSE06": 2.8, "DD-PBE0": 2.6, "HISS": 0.2}, {"member": "In:Ga:Zn = 3:2:1, cooled at 10 K/ps", "note": "Over 16 of 16 sites, with a standard error of about 0.52. At 16 of them, in some method and with electrons at the conduction edge, the defect may sooner change its charge.", "r²SCAN": 5.4, "HSE06": 2.4, "DD-PBE0": 2.1, "HISS": 0.0, "HSE06, relaxed": 2.4}, {"member": "In:Ga:Zn = 2:3:1, cooled at 10 K/ps", "note": "Over 12 of 16 sites, with a standard error of about 0.48. Those that have it needn't be typical. At 12 of them, in some method and with electrons at the conduction edge, the defect may sooner change its charge.", "r²SCAN": 4.8, "HSE06": 2.2, "DD-PBE0": 1.6, "HISS": -0.1, "HSE06, relaxed": 2.2}, {"member": "In:Ga:Zn = 1:4:1, cooled at 10 K/ps", "note": "Over 16 of 16 sites, with a standard error of about 0.51. At 16 of them, in some method and with electrons at the conduction edge, the defect may sooner change its charge.", "r²SCAN": 5.3, "HSE06": 2.6, "DD-PBE0": 1.9, "HISS": 0.2, "HSE06, relaxed": 2.5}, {"member": "In:Ga:Zn = 0:5:1, cooled at 10 K/ps", "note": "Over 16 of 16 sites, with a standard error of about 0.37. At 16 of them, in some method and with electrons at the conduction edge, the defect may sooner change its charge.", "r²SCAN": 5.6, "HSE06": 2.7, "DD-PBE0": 1.7, "HISS": 0.0, "HSE06, relaxed": 2.7}], "agreement": {"margin": 0.74, "all methods": {"on_each_member's_sign": {"agree": 0, "disagree": 1, "too_close_to_tell": 5}, "on_each_pair's_order": {"agree": 0, "disagree": 0, "too_close_to_tell": 15}}, "HSE06 against r²SCAN": {"on_each_member's_sign": {"agree": 6, "disagree": 0}, "on_each_pair's_order": {"agree": 0, "disagree": 0, "too_close_to_tell": 15}, "mean_difference": -2.95, "mean_absolute_difference_as_percent_of_the_mean_size": 54.6, "mean_absolute_difference_in_changes_between_members_as_percent_of_their_mean_size": null}, "DD-PBE0 against r²SCAN": {"on_each_member's_sign": {"agree": 6, "disagree": 0}, "on_each_pair's_order": {"agree": 1, "disagree": 0, "too_close_to_tell": 14}, "mean_difference": -3.43, "mean_absolute_difference_as_percent_of_the_mean_size": 63.6, "mean_absolute_difference_in_changes_between_members_as_percent_of_their_mean_size": null}, "HISS against r²SCAN": {"on_each_member's_sign": {"agree": 0, "disagree": 1, "too_close_to_tell": 5}, "on_each_pair's_order": {"agree": 0, "disagree": 0, "too_close_to_tell": 15}, "mean_difference": -5.5, "mean_absolute_difference_as_percent_of_the_mean_size": 101.9, "mean_absolute_difference_in_changes_between_members_as_percent_of_their_mean_size": null}, "HSE06, relaxed against r²SCAN": {"on_each_member's_sign": {"agree": 5, "disagree": 0}, "on_each_pair's_order": {"agree": 0, "disagree": 0, "too_close_to_tell": 10}, "mean_difference": -2.92, "mean_absolute_difference_as_percent_of_the_mean_size": 55.3, "mean_absolute_difference_in_changes_between_members_as_percent_of_their_mean_size": null}}}, {"quantity": "the mean over sites of the level (0/−2) from the conduction edge, in eV", "methods_and_checks": ["Plane-wave PAW DFT in our DFT code, in periodic amorphous cells of about 72 metal atoms that a learned potential quenched and r²SCAN relaxed. r²SCAN found the structures, and the hybrids are single points there. DD-PBE0 has 1/ε∞ of exact exchange, and HISS is a double range-separated hybrid. Each site is an O that was chosen at random, apart from its cell's others. \"HSE06, relaxed\" is no single point, but has each structure converged again in HSE06. At each charge DFT relaxed starting structures about the site. Where a first round of those gave a form of the wanted sort, with an even number of electrons, a learned potential proposed more. The lowest form of that sort was taken, which needn't be the lowest in the cell. Where hops were searched, it then settled, step by step, into any lower minimum that it reaches with its charge kept, either over less than 0.2 eV or, if that minimum is no hop away, by a way no higher than its lowest hop. The film wasn't annealed about it. At −2 the added O is an oxide ion like the rest, and is taken to be the one that is left over when all O are matched to the perfect film's sites by the least movement. At 0 two O are bonded, as a peroxide. The first starts lay within about 3.5 Å of the chosen O, and were followed wherever they relaxed to. The charge −1, which has one hole within 4.2 Å of the added O, was searched from their forms. A single hole counts as trapped if two atoms have at least 0.45 of its spin in r²SCAN, by Hirshfeld's moments. r²SCAN tends to spread a hole, and to distort the film too little about it. It may find none where a hybrid would, and the hybrids' single points may bind one too weakly. That, or a missed form, would make the correlation energy U too low. So a hole was also relaxed in HSE06 directly, with the metals pushed back from one O near the defect, and the spin set there. It began from r²SCAN's lowest minimum, or from the form with no hole, and r²SCAN's starts may include its result. In \"HSE06, relaxed\", levels and comparisons between sites take the lower of the two forms, unless that hole went over 4.2 Å away. Where it's over 0.1 eV the lower, those comparisons leave out the other methods' values that involve this charge, as a film's means always do. They leave out those values in every method where HSE06's hole didn't stay at the defect, and r²SCAN's lies over 0.2 eV above one that spread or went elsewhere. A formation energy has the Fermi level at the same method's conduction edge, counts O from ½O₂ at rest, and has Kumagai and Oba's correction for a charge's images. A level (q/q′) is the Fermi level at which those charges' lowest forms tie. Unless they say otherwise, levels are counted from the same method's conduction edge in the perfect cell, with its atoms at rest, so a positive one is in the band. The valence edge is that cell's highest filled level, and a level under it means that the holes would rather be in the band. Two charges' forms may lie at different places, and what is calculated from both then includes the energy of that move. A site that has no such form, as one that traps nothing, has no value. Two sites that lead to one form count once. The methods share their sites, so they can agree on a difference that is only the sites' scatter. At 30 sites of ten such defects in three compositions, r²SCAN's search was repeated with up to twice the starts and other random shakes. Of their 55 forms, 51 kept their energy within 0.05 eV. The other four differed by 0.3 to 0.5 eV (20 to 35% of r²SCAN's mean gap), two each way, so a search can miss a lower form. In cells four times as large, relaxed again in r²SCAN at the lower cutoff and with no new search, 55 formation energies moved by 0.13 eV, and 39 levels by 0.12 (root mean squares; both about 9% of that gap). Those of charged added O, of two holes and of two trapped electrons moved by up to 0.5. At the same structures, 16 r²SCAN levels differed in VASP by 0.04 eV, and 47 formation energies by 0.08 (root mean squares; 3 and 6% of that gap). From each method's conduction edge, 27 two-electron levels of added O, and of N, F or Cl in an O's place, lay on average 0.60 eV higher in r²SCAN than in the RPA with G₀W₀'s edge, and 0.42 higher in HSE06 (20 and 14% of G₀W₀'s gap). DD-PBE0's and HISS's differed from the RPA's by 2 and 4% of it (root mean squares). No energy or level of this defect in an amorphous film was compared with a measurement, so those and their trends with composition are unchecked. We found no sound measured energy of a peroxide of In, Ga or Zn. In crystals, the enthalpies of making Li₂O₂, SrO₂ and BaO₂ from their metals' oxides and O₂ were compared with measured ones, at 298 K and with r²SCAN's harmonic modes. HSE06's were too high by 0.29 eV for each added O (a root mean square; 49% of their size), which misses our bar of 0.2 eV, DD-PBE0's by 49%, HISS's by 41% and r²SCAN's by 27%. HSE06's changes between metals were off by 17% of the measured changes, within our bar of 50%. HSE06's gap of amorphous InGaZnO₄ is 21% under measured ones, and DD-PBE0's and HISS's are 8 to 9% over."], "members": [{"member": "In:Ga:Zn = 5:0:1, cooled at 30 K/ps", "note": "Over 14 of 14 sites, with a standard error of about 0.03. Hops were searched at 14 sites, which lets a form settle lower.", "r²SCAN": -0.34, "HSE06": -0.42, "DD-PBE0": -0.71, "HISS": -0.85, "HSE06, relaxed": -0.46}, {"member": "In:Ga:Zn = 4:1:1, cooled at 10 K/ps", "note": "Over 12 of 14 sites, with a standard error of about 0.06. Hops were searched at 14 sites, which lets a form settle lower.", "r²SCAN": -0.6, "HSE06": -0.75, "DD-PBE0": -1.09, "HISS": -1.22, "HSE06, relaxed": -0.79}, {"member": "In:Ga:Zn = 3:2:1, cooled at 10 K/ps", "note": "Over 16 of 16 sites, with a standard error of about 0.05. Hops were searched at 16 sites, which lets a form settle lower.", "r²SCAN": -0.71, "HSE06": -0.85, "DD-PBE0": -1.23, "HISS": -1.29, "HSE06, relaxed": -0.89}, {"member": "In:Ga:Zn = 2:3:1, cooled at 10 K/ps", "note": "Over 14 of 16 sites, with a standard error of about 0.06. Hops were searched at 16 sites, which lets a form settle lower.", "r²SCAN": -0.97, "HSE06": -1.13, "DD-PBE0": -1.57, "HISS": -1.56, "HSE06, relaxed": -1.17}, {"member": "In:Ga:Zn = 1:4:1, cooled at 10 K/ps", "note": "Over 15 of 16 sites, with a standard error of about 0.07. Hops were searched at 16 sites, which lets a form settle lower.", "r²SCAN": -1.14, "HSE06": -1.33, "DD-PBE0": -1.82, "HISS": -1.78, "HSE06, relaxed": -1.36}, {"member": "In:Ga:Zn = 0:5:1, cooled at 10 K/ps", "note": "Over 16 of 16 sites, with a standard error of about 0.05. Hops were searched at 16 sites, which lets a form settle lower.", "r²SCAN": -1.49, "HSE06": -1.71, "DD-PBE0": -2.26, "HISS": -2.14, "HSE06, relaxed": -1.73}], "agreement": {"margin": 0.1, "all methods": {"on_each_member's_sign": {"agree": 6, "disagree": 0}, "on_each_pair's_order": {"agree": 14, "disagree": 0, "too_close_to_tell": 1}}, "HSE06 against r²SCAN": {"on_each_member's_sign": {"agree": 6, "disagree": 0}, "on_each_pair's_order": {"agree": 14, "disagree": 0, "too_close_to_tell": 1}, "mean_difference": -0.157, "mean_absolute_difference_as_percent_of_the_mean_size": 17.9, "mean_absolute_difference_in_changes_between_members_as_percent_of_their_mean_size": 11.3}, "DD-PBE0 against r²SCAN": {"on_each_member's_sign": {"agree": 6, "disagree": 0}, "on_each_pair's_order": {"agree": 15, "disagree": 0}, "mean_difference": -0.572, "mean_absolute_difference_as_percent_of_the_mean_size": 65.3, "mean_absolute_difference_in_changes_between_members_as_percent_of_their_mean_size": 34.7}, "HISS against r²SCAN": {"on_each_member's_sign": {"agree": 6, "disagree": 0}, "on_each_pair's_order": {"agree": 14, "disagree": 0, "too_close_to_tell": 1}, "mean_difference": -0.598, "mean_absolute_difference_as_percent_of_the_mean_size": 68.4, "mean_absolute_difference_in_changes_between_members_as_percent_of_their_mean_size": 11.9}, "HSE06, relaxed against r²SCAN": {"on_each_member's_sign": {"agree": 6, "disagree": 0}, "on_each_pair's_order": {"agree": 14, "disagree": 0, "too_close_to_tell": 1}, "mean_difference": -0.192, "mean_absolute_difference_as_percent_of_the_mean_size": 21.9, "mean_absolute_difference_in_changes_between_members_as_percent_of_their_mean_size": 9.6}}}, {"quantity": "the mean over sites of the level (0/−1) from the conduction edge, in eV", "methods_and_checks": ["Plane-wave PAW DFT in our DFT code, in periodic amorphous cells of about 72 metal atoms that a learned potential quenched and r²SCAN relaxed. r²SCAN found the structures, and the hybrids are single points there. DD-PBE0 has 1/ε∞ of exact exchange, and HISS is a double range-separated hybrid. Each site is an O that was chosen at random, apart from its cell's others. \"HSE06, relaxed\" is no single point, but has each structure converged again in HSE06. At each charge DFT relaxed starting structures about the site. Where a first round of those gave a form of the wanted sort, with an even number of electrons, a learned potential proposed more. The lowest form of that sort was taken, which needn't be the lowest in the cell. Where hops were searched, it then settled, step by step, into any lower minimum that it reaches with its charge kept, either over less than 0.2 eV or, if that minimum is no hop away, by a way no higher than its lowest hop. The film wasn't annealed about it. At −2 the added O is an oxide ion like the rest, and is taken to be the one that is left over when all O are matched to the perfect film's sites by the least movement. At 0 two O are bonded, as a peroxide. The first starts lay within about 3.5 Å of the chosen O, and were followed wherever they relaxed to. The charge −1, which has one hole within 4.2 Å of the added O, was searched from their forms. A single hole counts as trapped if two atoms have at least 0.45 of its spin in r²SCAN, by Hirshfeld's moments. r²SCAN tends to spread a hole, and to distort the film too little about it. It may find none where a hybrid would, and the hybrids' single points may bind one too weakly. That, or a missed form, would make the correlation energy U too low. So a hole was also relaxed in HSE06 directly, with the metals pushed back from one O near the defect, and the spin set there. It began from r²SCAN's lowest minimum, or from the form with no hole, and r²SCAN's starts may include its result. In \"HSE06, relaxed\", levels and comparisons between sites take the lower of the two forms, unless that hole went over 4.2 Å away. Where it's over 0.1 eV the lower, those comparisons leave out the other methods' values that involve this charge, as a film's means always do. They leave out those values in every method where HSE06's hole didn't stay at the defect, and r²SCAN's lies over 0.2 eV above one that spread or went elsewhere. A formation energy has the Fermi level at the same method's conduction edge, counts O from ½O₂ at rest, and has Kumagai and Oba's correction for a charge's images. A level (q/q′) is the Fermi level at which those charges' lowest forms tie. Unless they say otherwise, levels are counted from the same method's conduction edge in the perfect cell, with its atoms at rest, so a positive one is in the band. The valence edge is that cell's highest filled level, and a level under it means that the holes would rather be in the band. Two charges' forms may lie at different places, and what is calculated from both then includes the energy of that move. A site that has no such form, as one that traps nothing, has no value. Two sites that lead to one form count once. The methods share their sites, so they can agree on a difference that is only the sites' scatter. At 30 sites of ten such defects in three compositions, r²SCAN's search was repeated with up to twice the starts and other random shakes. Of their 55 forms, 51 kept their energy within 0.05 eV. The other four differed by 0.3 to 0.5 eV (20 to 35% of r²SCAN's mean gap), two each way, so a search can miss a lower form. In cells four times as large, relaxed again in r²SCAN at the lower cutoff and with no new search, 55 formation energies moved by 0.13 eV, and 39 levels by 0.12 (root mean squares; both about 9% of that gap). Those of charged added O, of two holes and of two trapped electrons moved by up to 0.5. At the same structures, 16 r²SCAN levels differed in VASP by 0.04 eV, and 47 formation energies by 0.08 (root mean squares; 3 and 6% of that gap). From each method's conduction edge, 27 two-electron levels of added O, and of N, F or Cl in an O's place, lay on average 0.60 eV higher in r²SCAN than in the RPA with G₀W₀'s edge, and 0.42 higher in HSE06 (20 and 14% of G₀W₀'s gap). DD-PBE0's and HISS's differed from the RPA's by 2 and 4% of it (root mean squares). No energy or level of this defect in an amorphous film was compared with a measurement, so those and their trends with composition are unchecked. We found no sound measured energy of a peroxide of In, Ga or Zn. In crystals, the enthalpies of making Li₂O₂, SrO₂ and BaO₂ from their metals' oxides and O₂ were compared with measured ones, at 298 K and with r²SCAN's harmonic modes. HSE06's were too high by 0.29 eV for each added O (a root mean square; 49% of their size), which misses our bar of 0.2 eV, DD-PBE0's by 49%, HISS's by 41% and r²SCAN's by 27%. HSE06's changes between metals were off by 17% of the measured changes, within our bar of 50%. HSE06's gap of amorphous InGaZnO₄ is 21% under measured ones, and DD-PBE0's and HISS's are 8 to 9% over."], "members": [{"member": "In:Ga:Zn = 5:0:1, cooled at 30 K/ps", "note": "Over 14 of 14 sites, with a standard error of about 0.07. Hops were searched at 14 sites, which lets a form settle lower.", "HSE06, relaxed": -0.02}, {"member": "In:Ga:Zn = 4:1:1, cooled at 10 K/ps", "note": "Over 12 of 14 sites, with a standard error of about 0.09. Hops were searched at 14 sites, which lets a form settle lower.", "HSE06, relaxed": -0.39}, {"member": "In:Ga:Zn = 3:2:1, cooled at 10 K/ps", "note": "Over 16 of 16 sites, with a standard error of about 0.08. Hops were searched at 16 sites, which lets a form settle lower.", "HSE06, relaxed": -0.48}, {"member": "In:Ga:Zn = 2:3:1, cooled at 10 K/ps", "note": "Over 14 of 16 sites, with a standard error of about 0.09. Hops were searched at 16 sites, which lets a form settle lower.", "HSE06, relaxed": -0.76}, {"member": "In:Ga:Zn = 1:4:1, cooled at 10 K/ps", "note": "Over 15 of 16 sites, with a standard error of about 0.11. Hops were searched at 16 sites, which lets a form settle lower.", "HSE06, relaxed": -0.97}, {"member": "In:Ga:Zn = 0:5:1, cooled at 10 K/ps", "note": "Over 16 of 16 sites, with a standard error of about 0.08. Hops were searched at 16 sites, which lets a form settle lower.", "HSE06, relaxed": -1.34}]}, {"quantity": "the mean over sites of the level (−1/−2) from the conduction edge, in eV", "methods_and_checks": ["Plane-wave PAW DFT in our DFT code, in periodic amorphous cells of about 72 metal atoms that a learned potential quenched and r²SCAN relaxed. r²SCAN found the structures, and the hybrids are single points there. DD-PBE0 has 1/ε∞ of exact exchange, and HISS is a double range-separated hybrid. Each site is an O that was chosen at random, apart from its cell's others. \"HSE06, relaxed\" is no single point, but has each structure converged again in HSE06. At each charge DFT relaxed starting structures about the site. Where a first round of those gave a form of the wanted sort, with an even number of electrons, a learned potential proposed more. The lowest form of that sort was taken, which needn't be the lowest in the cell. Where hops were searched, it then settled, step by step, into any lower minimum that it reaches with its charge kept, either over less than 0.2 eV or, if that minimum is no hop away, by a way no higher than its lowest hop. The film wasn't annealed about it. At −2 the added O is an oxide ion like the rest, and is taken to be the one that is left over when all O are matched to the perfect film's sites by the least movement. At 0 two O are bonded, as a peroxide. The first starts lay within about 3.5 Å of the chosen O, and were followed wherever they relaxed to. The charge −1, which has one hole within 4.2 Å of the added O, was searched from their forms. A single hole counts as trapped if two atoms have at least 0.45 of its spin in r²SCAN, by Hirshfeld's moments. r²SCAN tends to spread a hole, and to distort the film too little about it. It may find none where a hybrid would, and the hybrids' single points may bind one too weakly. That, or a missed form, would make the correlation energy U too low. So a hole was also relaxed in HSE06 directly, with the metals pushed back from one O near the defect, and the spin set there. It began from r²SCAN's lowest minimum, or from the form with no hole, and r²SCAN's starts may include its result. In \"HSE06, relaxed\", levels and comparisons between sites take the lower of the two forms, unless that hole went over 4.2 Å away. Where it's over 0.1 eV the lower, those comparisons leave out the other methods' values that involve this charge, as a film's means always do. They leave out those values in every method where HSE06's hole didn't stay at the defect, and r²SCAN's lies over 0.2 eV above one that spread or went elsewhere. A formation energy has the Fermi level at the same method's conduction edge, counts O from ½O₂ at rest, and has Kumagai and Oba's correction for a charge's images. A level (q/q′) is the Fermi level at which those charges' lowest forms tie. Unless they say otherwise, levels are counted from the same method's conduction edge in the perfect cell, with its atoms at rest, so a positive one is in the band. The valence edge is that cell's highest filled level, and a level under it means that the holes would rather be in the band. Two charges' forms may lie at different places, and what is calculated from both then includes the energy of that move. A site that has no such form, as one that traps nothing, has no value. Two sites that lead to one form count once. The methods share their sites, so they can agree on a difference that is only the sites' scatter. At 30 sites of ten such defects in three compositions, r²SCAN's search was repeated with up to twice the starts and other random shakes. Of their 55 forms, 51 kept their energy within 0.05 eV. The other four differed by 0.3 to 0.5 eV (20 to 35% of r²SCAN's mean gap), two each way, so a search can miss a lower form. In cells four times as large, relaxed again in r²SCAN at the lower cutoff and with no new search, 55 formation energies moved by 0.13 eV, and 39 levels by 0.12 (root mean squares; both about 9% of that gap). Those of charged added O, of two holes and of two trapped electrons moved by up to 0.5. At the same structures, 16 r²SCAN levels differed in VASP by 0.04 eV, and 47 formation energies by 0.08 (root mean squares; 3 and 6% of that gap). From each method's conduction edge, 27 two-electron levels of added O, and of N, F or Cl in an O's place, lay on average 0.60 eV higher in r²SCAN than in the RPA with G₀W₀'s edge, and 0.42 higher in HSE06 (20 and 14% of G₀W₀'s gap). DD-PBE0's and HISS's differed from the RPA's by 2 and 4% of it (root mean squares). No energy or level of this defect in an amorphous film was compared with a measurement, so those and their trends with composition are unchecked. We found no sound measured energy of a peroxide of In, Ga or Zn. In crystals, the enthalpies of making Li₂O₂, SrO₂ and BaO₂ from their metals' oxides and O₂ were compared with measured ones, at 298 K and with r²SCAN's harmonic modes. HSE06's were too high by 0.29 eV for each added O (a root mean square; 49% of their size), which misses our bar of 0.2 eV, DD-PBE0's by 49%, HISS's by 41% and r²SCAN's by 27%. HSE06's changes between metals were off by 17% of the measured changes, within our bar of 50%. HSE06's gap of amorphous InGaZnO₄ is 21% under measured ones, and DD-PBE0's and HISS's are 8 to 9% over."], "members": [{"member": "In:Ga:Zn = 5:0:1, cooled at 30 K/ps", "note": "Over 14 of 14 sites, with a standard error of about 0.06. Hops were searched at 14 sites, which lets a form settle lower.", "HSE06, relaxed": -0.91}, {"member": "In:Ga:Zn = 4:1:1, cooled at 10 K/ps", "note": "Over 14 of 14 sites, with a standard error of about 0.05. Hops were searched at 14 sites, which lets a form settle lower.", "HSE06, relaxed": -1.17}, {"member": "In:Ga:Zn = 3:2:1, cooled at 10 K/ps", "note": "Over 14 of 16 sites, with a standard error of about 0.06. Hops were searched at 16 sites, which lets a form settle lower.", "HSE06, relaxed": -1.31}, {"member": "In:Ga:Zn = 2:3:1, cooled at 10 K/ps", "note": "Over 16 of 16 sites, with a standard error of about 0.07. Hops were searched at 16 sites, which lets a form settle lower.", "HSE06, relaxed": -1.55}, {"member": "In:Ga:Zn = 1:4:1, cooled at 10 K/ps", "note": "Over 16 of 16 sites, with a standard error of about 0.07. Hops were searched at 16 sites, which lets a form settle lower.", "HSE06, relaxed": -1.76}, {"member": "In:Ga:Zn = 0:5:1, cooled at 10 K/ps", "note": "Over 14 of 16 sites, with a standard error of about 0.05. Hops were searched at 16 sites, which lets a form settle lower.", "HSE06, relaxed": -2.14}]}, {"quantity": "the mean over sites of the level (0/−2) over the valence edge, in eV", "methods_and_checks": ["Plane-wave PAW DFT in our DFT code, in periodic amorphous cells of about 72 metal atoms that a learned potential quenched and r²SCAN relaxed. r²SCAN found the structures, and the hybrids are single points there. DD-PBE0 has 1/ε∞ of exact exchange, and HISS is a double range-separated hybrid. Each site is an O that was chosen at random, apart from its cell's others. \"HSE06, relaxed\" is no single point, but has each structure converged again in HSE06. At each charge DFT relaxed starting structures about the site. Where a first round of those gave a form of the wanted sort, with an even number of electrons, a learned potential proposed more. The lowest form of that sort was taken, which needn't be the lowest in the cell. Where hops were searched, it then settled, step by step, into any lower minimum that it reaches with its charge kept, either over less than 0.2 eV or, if that minimum is no hop away, by a way no higher than its lowest hop. The film wasn't annealed about it. At −2 the added O is an oxide ion like the rest, and is taken to be the one that is left over when all O are matched to the perfect film's sites by the least movement. At 0 two O are bonded, as a peroxide. The first starts lay within about 3.5 Å of the chosen O, and were followed wherever they relaxed to. The charge −1, which has one hole within 4.2 Å of the added O, was searched from their forms. A single hole counts as trapped if two atoms have at least 0.45 of its spin in r²SCAN, by Hirshfeld's moments. r²SCAN tends to spread a hole, and to distort the film too little about it. It may find none where a hybrid would, and the hybrids' single points may bind one too weakly. That, or a missed form, would make the correlation energy U too low. So a hole was also relaxed in HSE06 directly, with the metals pushed back from one O near the defect, and the spin set there. It began from r²SCAN's lowest minimum, or from the form with no hole, and r²SCAN's starts may include its result. In \"HSE06, relaxed\", levels and comparisons between sites take the lower of the two forms, unless that hole went over 4.2 Å away. Where it's over 0.1 eV the lower, those comparisons leave out the other methods' values that involve this charge, as a film's means always do. They leave out those values in every method where HSE06's hole didn't stay at the defect, and r²SCAN's lies over 0.2 eV above one that spread or went elsewhere. A formation energy has the Fermi level at the same method's conduction edge, counts O from ½O₂ at rest, and has Kumagai and Oba's correction for a charge's images. A level (q/q′) is the Fermi level at which those charges' lowest forms tie. Unless they say otherwise, levels are counted from the same method's conduction edge in the perfect cell, with its atoms at rest, so a positive one is in the band. The valence edge is that cell's highest filled level, and a level under it means that the holes would rather be in the band. Two charges' forms may lie at different places, and what is calculated from both then includes the energy of that move. A site that has no such form, as one that traps nothing, has no value. Two sites that lead to one form count once. The methods share their sites, so they can agree on a difference that is only the sites' scatter. At 30 sites of ten such defects in three compositions, r²SCAN's search was repeated with up to twice the starts and other random shakes. Of their 55 forms, 51 kept their energy within 0.05 eV. The other four differed by 0.3 to 0.5 eV (20 to 35% of r²SCAN's mean gap), two each way, so a search can miss a lower form. In cells four times as large, relaxed again in r²SCAN at the lower cutoff and with no new search, 55 formation energies moved by 0.13 eV, and 39 levels by 0.12 (root mean squares; both about 9% of that gap). Those of charged added O, of two holes and of two trapped electrons moved by up to 0.5. At the same structures, 16 r²SCAN levels differed in VASP by 0.04 eV, and 47 formation energies by 0.08 (root mean squares; 3 and 6% of that gap). From each method's conduction edge, 27 two-electron levels of added O, and of N, F or Cl in an O's place, lay on average 0.60 eV higher in r²SCAN than in the RPA with G₀W₀'s edge, and 0.42 higher in HSE06 (20 and 14% of G₀W₀'s gap). DD-PBE0's and HISS's differed from the RPA's by 2 and 4% of it (root mean squares). No energy or level of this defect in an amorphous film was compared with a measurement, so those and their trends with composition are unchecked. We found no sound measured energy of a peroxide of In, Ga or Zn. In crystals, the enthalpies of making Li₂O₂, SrO₂ and BaO₂ from their metals' oxides and O₂ were compared with measured ones, at 298 K and with r²SCAN's harmonic modes. HSE06's were too high by 0.29 eV for each added O (a root mean square; 49% of their size), which misses our bar of 0.2 eV, DD-PBE0's by 49%, HISS's by 41% and r²SCAN's by 27%. HSE06's changes between metals were off by 17% of the measured changes, within our bar of 50%. HSE06's gap of amorphous InGaZnO₄ is 21% under measured ones, and DD-PBE0's and HISS's are 8 to 9% over."], "members": [{"member": "In:Ga:Zn = 5:0:1, cooled at 30 K/ps", "note": "Over 14 of 14 sites, with a standard error of about 0.04. Hops were searched at 14 sites, which lets a form settle lower.", "r²SCAN": 0.53, "HSE06": 1.46, "DD-PBE0": 1.81, "HISS": 1.94, "HSE06, relaxed": 1.5}, {"member": "In:Ga:Zn = 4:1:1, cooled at 10 K/ps", "note": "Over 12 of 14 sites, with a standard error of about 0.06. Hops were searched at 14 sites, which lets a form settle lower.", "r²SCAN": 0.59, "HSE06": 1.48, "DD-PBE0": 1.9, "HISS": 1.9, "HSE06, relaxed": 1.51}, {"member": "In:Ga:Zn = 3:2:1, cooled at 10 K/ps", "note": "Over 16 of 16 sites, with a standard error of about 0.05. Hops were searched at 16 sites, which lets a form settle lower.", "r²SCAN": 0.62, "HSE06": 1.56, "DD-PBE0": 2.04, "HISS": 2.05, "HSE06, relaxed": 1.6}, {"member": "In:Ga:Zn = 2:3:1, cooled at 10 K/ps", "note": "Over 14 of 16 sites, with a standard error of about 0.06. Hops were searched at 16 sites, which lets a form settle lower.", "r²SCAN": 0.58, "HSE06": 1.54, "DD-PBE0": 2.12, "HISS": 2.07, "HSE06, relaxed": 1.57}, {"member": "In:Ga:Zn = 1:4:1, cooled at 10 K/ps", "note": "Over 15 of 16 sites, with a standard error of about 0.09. Hops were searched at 16 sites, which lets a form settle lower.", "r²SCAN": 0.66, "HSE06": 1.63, "DD-PBE0": 2.28, "HISS": 2.13, "HSE06, relaxed": 1.65}, {"member": "In:Ga:Zn = 0:5:1, cooled at 10 K/ps", "note": "Over 16 of 16 sites, with a standard error of about 0.05. Hops were searched at 16 sites, which lets a form settle lower.", "r²SCAN": 0.71, "HSE06": 1.69, "DD-PBE0": 2.46, "HISS": 2.25, "HSE06, relaxed": 1.71}], "agreement": {"margin": 0.12, "all methods": {"on_each_member's_sign": {"agree": 6, "disagree": 0}, "on_each_pair's_order": {"agree": 3, "disagree": 0, "too_close_to_tell": 12}}, "HSE06 against r²SCAN": {"on_each_member's_sign": {"agree": 6, "disagree": 0}, "on_each_pair's_order": {"agree": 3, "disagree": 0, "too_close_to_tell": 12}, "mean_difference": 0.945, "mean_absolute_difference_as_percent_of_the_mean_size": 153.7, "mean_absolute_difference_in_changes_between_members_as_percent_of_their_mean_size": null}, "DD-PBE0 against r²SCAN": {"on_each_member's_sign": {"agree": 6, "disagree": 0}, "on_each_pair's_order": {"agree": 3, "disagree": 0, "too_close_to_tell": 12}, "mean_difference": 1.49, "mean_absolute_difference_as_percent_of_the_mean_size": 241.7, "mean_absolute_difference_in_changes_between_members_as_percent_of_their_mean_size": null}, "HISS against r²SCAN": {"on_each_member's_sign": {"agree": 6, "disagree": 0}, "on_each_pair's_order": {"agree": 3, "disagree": 0, "too_close_to_tell": 12}, "mean_difference": 1.44, "mean_absolute_difference_as_percent_of_the_mean_size": 234.4, "mean_absolute_difference_in_changes_between_members_as_percent_of_their_mean_size": null}, "HSE06, relaxed against r²SCAN": {"on_each_member's_sign": {"agree": 6, "disagree": 0}, "on_each_pair's_order": {"agree": 3, "disagree": 0, "too_close_to_tell": 12}, "mean_difference": 0.975, "mean_absolute_difference_as_percent_of_the_mean_size": 158.5, "mean_absolute_difference_in_changes_between_members_as_percent_of_their_mean_size": null}}}, {"quantity": "the mean over sites of the level (0/−1) over the valence edge, in eV", "methods_and_checks": ["Plane-wave PAW DFT in our DFT code, in periodic amorphous cells of about 72 metal atoms that a learned potential quenched and r²SCAN relaxed. r²SCAN found the structures, and the hybrids are single points there. DD-PBE0 has 1/ε∞ of exact exchange, and HISS is a double range-separated hybrid. Each site is an O that was chosen at random, apart from its cell's others. \"HSE06, relaxed\" is no single point, but has each structure converged again in HSE06. At each charge DFT relaxed starting structures about the site. Where a first round of those gave a form of the wanted sort, with an even number of electrons, a learned potential proposed more. The lowest form of that sort was taken, which needn't be the lowest in the cell. Where hops were searched, it then settled, step by step, into any lower minimum that it reaches with its charge kept, either over less than 0.2 eV or, if that minimum is no hop away, by a way no higher than its lowest hop. The film wasn't annealed about it. At −2 the added O is an oxide ion like the rest, and is taken to be the one that is left over when all O are matched to the perfect film's sites by the least movement. At 0 two O are bonded, as a peroxide. The first starts lay within about 3.5 Å of the chosen O, and were followed wherever they relaxed to. The charge −1, which has one hole within 4.2 Å of the added O, was searched from their forms. A single hole counts as trapped if two atoms have at least 0.45 of its spin in r²SCAN, by Hirshfeld's moments. r²SCAN tends to spread a hole, and to distort the film too little about it. It may find none where a hybrid would, and the hybrids' single points may bind one too weakly. That, or a missed form, would make the correlation energy U too low. So a hole was also relaxed in HSE06 directly, with the metals pushed back from one O near the defect, and the spin set there. It began from r²SCAN's lowest minimum, or from the form with no hole, and r²SCAN's starts may include its result. In \"HSE06, relaxed\", levels and comparisons between sites take the lower of the two forms, unless that hole went over 4.2 Å away. Where it's over 0.1 eV the lower, those comparisons leave out the other methods' values that involve this charge, as a film's means always do. They leave out those values in every method where HSE06's hole didn't stay at the defect, and r²SCAN's lies over 0.2 eV above one that spread or went elsewhere. A formation energy has the Fermi level at the same method's conduction edge, counts O from ½O₂ at rest, and has Kumagai and Oba's correction for a charge's images. A level (q/q′) is the Fermi level at which those charges' lowest forms tie. Unless they say otherwise, levels are counted from the same method's conduction edge in the perfect cell, with its atoms at rest, so a positive one is in the band. The valence edge is that cell's highest filled level, and a level under it means that the holes would rather be in the band. Two charges' forms may lie at different places, and what is calculated from both then includes the energy of that move. A site that has no such form, as one that traps nothing, has no value. Two sites that lead to one form count once. The methods share their sites, so they can agree on a difference that is only the sites' scatter. At 30 sites of ten such defects in three compositions, r²SCAN's search was repeated with up to twice the starts and other random shakes. Of their 55 forms, 51 kept their energy within 0.05 eV. The other four differed by 0.3 to 0.5 eV (20 to 35% of r²SCAN's mean gap), two each way, so a search can miss a lower form. In cells four times as large, relaxed again in r²SCAN at the lower cutoff and with no new search, 55 formation energies moved by 0.13 eV, and 39 levels by 0.12 (root mean squares; both about 9% of that gap). Those of charged added O, of two holes and of two trapped electrons moved by up to 0.5. At the same structures, 16 r²SCAN levels differed in VASP by 0.04 eV, and 47 formation energies by 0.08 (root mean squares; 3 and 6% of that gap). From each method's conduction edge, 27 two-electron levels of added O, and of N, F or Cl in an O's place, lay on average 0.60 eV higher in r²SCAN than in the RPA with G₀W₀'s edge, and 0.42 higher in HSE06 (20 and 14% of G₀W₀'s gap). DD-PBE0's and HISS's differed from the RPA's by 2 and 4% of it (root mean squares). No energy or level of this defect in an amorphous film was compared with a measurement, so those and their trends with composition are unchecked. We found no sound measured energy of a peroxide of In, Ga or Zn. In crystals, the enthalpies of making Li₂O₂, SrO₂ and BaO₂ from their metals' oxides and O₂ were compared with measured ones, at 298 K and with r²SCAN's harmonic modes. HSE06's were too high by 0.29 eV for each added O (a root mean square; 49% of their size), which misses our bar of 0.2 eV, DD-PBE0's by 49%, HISS's by 41% and r²SCAN's by 27%. HSE06's changes between metals were off by 17% of the measured changes, within our bar of 50%. HSE06's gap of amorphous InGaZnO₄ is 21% under measured ones, and DD-PBE0's and HISS's are 8 to 9% over."], "members": [{"member": "In:Ga:Zn = 5:0:1, cooled at 30 K/ps", "note": "Over 14 of 14 sites, with a standard error of about 0.09. Hops were searched at 14 sites, which lets a form settle lower.", "HSE06, relaxed": 1.95}, {"member": "In:Ga:Zn = 4:1:1, cooled at 10 K/ps", "note": "Over 12 of 14 sites, with a standard error of about 0.09. Hops were searched at 14 sites, which lets a form settle lower.", "HSE06, relaxed": 1.91}, {"member": "In:Ga:Zn = 3:2:1, cooled at 10 K/ps", "note": "Over 16 of 16 sites, with a standard error of about 0.07. Hops were searched at 16 sites, which lets a form settle lower.", "HSE06, relaxed": 2.01}, {"member": "In:Ga:Zn = 2:3:1, cooled at 10 K/ps", "note": "Over 14 of 16 sites, with a standard error of about 0.09. Hops were searched at 16 sites, which lets a form settle lower.", "HSE06, relaxed": 1.97}, {"member": "In:Ga:Zn = 1:4:1, cooled at 10 K/ps", "note": "Over 15 of 16 sites, with a standard error of about 0.12. Hops were searched at 16 sites, which lets a form settle lower.", "HSE06, relaxed": 2.04}, {"member": "In:Ga:Zn = 0:5:1, cooled at 10 K/ps", "note": "Over 16 of 16 sites, with a standard error of about 0.08. Hops were searched at 16 sites, which lets a form settle lower.", "HSE06, relaxed": 2.1}]}, {"quantity": "the mean over sites of the level (−1/−2) over the valence edge, in eV", "methods_and_checks": ["Plane-wave PAW DFT in our DFT code, in periodic amorphous cells of about 72 metal atoms that a learned potential quenched and r²SCAN relaxed. r²SCAN found the structures, and the hybrids are single points there. DD-PBE0 has 1/ε∞ of exact exchange, and HISS is a double range-separated hybrid. Each site is an O that was chosen at random, apart from its cell's others. \"HSE06, relaxed\" is no single point, but has each structure converged again in HSE06. At each charge DFT relaxed starting structures about the site. Where a first round of those gave a form of the wanted sort, with an even number of electrons, a learned potential proposed more. The lowest form of that sort was taken, which needn't be the lowest in the cell. Where hops were searched, it then settled, step by step, into any lower minimum that it reaches with its charge kept, either over less than 0.2 eV or, if that minimum is no hop away, by a way no higher than its lowest hop. The film wasn't annealed about it. At −2 the added O is an oxide ion like the rest, and is taken to be the one that is left over when all O are matched to the perfect film's sites by the least movement. At 0 two O are bonded, as a peroxide. The first starts lay within about 3.5 Å of the chosen O, and were followed wherever they relaxed to. The charge −1, which has one hole within 4.2 Å of the added O, was searched from their forms. A single hole counts as trapped if two atoms have at least 0.45 of its spin in r²SCAN, by Hirshfeld's moments. r²SCAN tends to spread a hole, and to distort the film too little about it. It may find none where a hybrid would, and the hybrids' single points may bind one too weakly. That, or a missed form, would make the correlation energy U too low. So a hole was also relaxed in HSE06 directly, with the metals pushed back from one O near the defect, and the spin set there. It began from r²SCAN's lowest minimum, or from the form with no hole, and r²SCAN's starts may include its result. In \"HSE06, relaxed\", levels and comparisons between sites take the lower of the two forms, unless that hole went over 4.2 Å away. Where it's over 0.1 eV the lower, those comparisons leave out the other methods' values that involve this charge, as a film's means always do. They leave out those values in every method where HSE06's hole didn't stay at the defect, and r²SCAN's lies over 0.2 eV above one that spread or went elsewhere. A formation energy has the Fermi level at the same method's conduction edge, counts O from ½O₂ at rest, and has Kumagai and Oba's correction for a charge's images. A level (q/q′) is the Fermi level at which those charges' lowest forms tie. Unless they say otherwise, levels are counted from the same method's conduction edge in the perfect cell, with its atoms at rest, so a positive one is in the band. The valence edge is that cell's highest filled level, and a level under it means that the holes would rather be in the band. Two charges' forms may lie at different places, and what is calculated from both then includes the energy of that move. A site that has no such form, as one that traps nothing, has no value. Two sites that lead to one form count once. The methods share their sites, so they can agree on a difference that is only the sites' scatter. At 30 sites of ten such defects in three compositions, r²SCAN's search was repeated with up to twice the starts and other random shakes. Of their 55 forms, 51 kept their energy within 0.05 eV. The other four differed by 0.3 to 0.5 eV (20 to 35% of r²SCAN's mean gap), two each way, so a search can miss a lower form. In cells four times as large, relaxed again in r²SCAN at the lower cutoff and with no new search, 55 formation energies moved by 0.13 eV, and 39 levels by 0.12 (root mean squares; both about 9% of that gap). Those of charged added O, of two holes and of two trapped electrons moved by up to 0.5. At the same structures, 16 r²SCAN levels differed in VASP by 0.04 eV, and 47 formation energies by 0.08 (root mean squares; 3 and 6% of that gap). From each method's conduction edge, 27 two-electron levels of added O, and of N, F or Cl in an O's place, lay on average 0.60 eV higher in r²SCAN than in the RPA with G₀W₀'s edge, and 0.42 higher in HSE06 (20 and 14% of G₀W₀'s gap). DD-PBE0's and HISS's differed from the RPA's by 2 and 4% of it (root mean squares). No energy or level of this defect in an amorphous film was compared with a measurement, so those and their trends with composition are unchecked. We found no sound measured energy of a peroxide of In, Ga or Zn. In crystals, the enthalpies of making Li₂O₂, SrO₂ and BaO₂ from their metals' oxides and O₂ were compared with measured ones, at 298 K and with r²SCAN's harmonic modes. HSE06's were too high by 0.29 eV for each added O (a root mean square; 49% of their size), which misses our bar of 0.2 eV, DD-PBE0's by 49%, HISS's by 41% and r²SCAN's by 27%. HSE06's changes between metals were off by 17% of the measured changes, within our bar of 50%. HSE06's gap of amorphous InGaZnO₄ is 21% under measured ones, and DD-PBE0's and HISS's are 8 to 9% over."], "members": [{"member": "In:Ga:Zn = 5:0:1, cooled at 30 K/ps", "note": "Over 14 of 14 sites, with a standard error of about 0.06. Hops were searched at 14 sites, which lets a form settle lower.", "HSE06, relaxed": 1.06}, {"member": "In:Ga:Zn = 4:1:1, cooled at 10 K/ps", "note": "Over 14 of 14 sites, with a standard error of about 0.05. Hops were searched at 14 sites, which lets a form settle lower.", "HSE06, relaxed": 1.13}, {"member": "In:Ga:Zn = 3:2:1, cooled at 10 K/ps", "note": "Over 14 of 16 sites, with a standard error of about 0.06. Hops were searched at 16 sites, which lets a form settle lower.", "HSE06, relaxed": 1.18}, {"member": "In:Ga:Zn = 2:3:1, cooled at 10 K/ps", "note": "Over 16 of 16 sites, with a standard error of about 0.07. Hops were searched at 16 sites, which lets a form settle lower.", "HSE06, relaxed": 1.17}, {"member": "In:Ga:Zn = 1:4:1, cooled at 10 K/ps", "note": "Over 16 of 16 sites, with a standard error of about 0.08. Hops were searched at 16 sites, which lets a form settle lower.", "HSE06, relaxed": 1.25}, {"member": "In:Ga:Zn = 0:5:1, cooled at 10 K/ps", "note": "Over 14 of 16 sites, with a standard error of about 0.06. Hops were searched at 16 sites, which lets a form settle lower.", "HSE06, relaxed": 1.29}]}, {"quantity": "the mean over sites of the correlation energy U, which is the second electron's level less the first's, in eV", "methods_and_checks": ["Plane-wave PAW DFT in our DFT code, in periodic amorphous cells of about 72 metal atoms that a learned potential quenched and r²SCAN relaxed. r²SCAN found the structures, and the hybrids are single points there. DD-PBE0 has 1/ε∞ of exact exchange, and HISS is a double range-separated hybrid. Each site is an O that was chosen at random, apart from its cell's others. \"HSE06, relaxed\" is no single point, but has each structure converged again in HSE06. At each charge DFT relaxed starting structures about the site. Where a first round of those gave a form of the wanted sort, with an even number of electrons, a learned potential proposed more. The lowest form of that sort was taken, which needn't be the lowest in the cell. Where hops were searched, it then settled, step by step, into any lower minimum that it reaches with its charge kept, either over less than 0.2 eV or, if that minimum is no hop away, by a way no higher than its lowest hop. The film wasn't annealed about it. At −2 the added O is an oxide ion like the rest, and is taken to be the one that is left over when all O are matched to the perfect film's sites by the least movement. At 0 two O are bonded, as a peroxide. The first starts lay within about 3.5 Å of the chosen O, and were followed wherever they relaxed to. The charge −1, which has one hole within 4.2 Å of the added O, was searched from their forms. A single hole counts as trapped if two atoms have at least 0.45 of its spin in r²SCAN, by Hirshfeld's moments. r²SCAN tends to spread a hole, and to distort the film too little about it. It may find none where a hybrid would, and the hybrids' single points may bind one too weakly. That, or a missed form, would make the correlation energy U too low. So a hole was also relaxed in HSE06 directly, with the metals pushed back from one O near the defect, and the spin set there. It began from r²SCAN's lowest minimum, or from the form with no hole, and r²SCAN's starts may include its result. In \"HSE06, relaxed\", levels and comparisons between sites take the lower of the two forms, unless that hole went over 4.2 Å away. Where it's over 0.1 eV the lower, those comparisons leave out the other methods' values that involve this charge, as a film's means always do. They leave out those values in every method where HSE06's hole didn't stay at the defect, and r²SCAN's lies over 0.2 eV above one that spread or went elsewhere. A formation energy has the Fermi level at the same method's conduction edge, counts O from ½O₂ at rest, and has Kumagai and Oba's correction for a charge's images. A level (q/q′) is the Fermi level at which those charges' lowest forms tie. Unless they say otherwise, levels are counted from the same method's conduction edge in the perfect cell, with its atoms at rest, so a positive one is in the band. The valence edge is that cell's highest filled level, and a level under it means that the holes would rather be in the band. Two charges' forms may lie at different places, and what is calculated from both then includes the energy of that move. A site that has no such form, as one that traps nothing, has no value. Two sites that lead to one form count once. The methods share their sites, so they can agree on a difference that is only the sites' scatter. At 30 sites of ten such defects in three compositions, r²SCAN's search was repeated with up to twice the starts and other random shakes. Of their 55 forms, 51 kept their energy within 0.05 eV. The other four differed by 0.3 to 0.5 eV (20 to 35% of r²SCAN's mean gap), two each way, so a search can miss a lower form. In cells four times as large, relaxed again in r²SCAN at the lower cutoff and with no new search, 55 formation energies moved by 0.13 eV, and 39 levels by 0.12 (root mean squares; both about 9% of that gap). Those of charged added O, of two holes and of two trapped electrons moved by up to 0.5. At the same structures, 16 r²SCAN levels differed in VASP by 0.04 eV, and 47 formation energies by 0.08 (root mean squares; 3 and 6% of that gap). From each method's conduction edge, 27 two-electron levels of added O, and of N, F or Cl in an O's place, lay on average 0.60 eV higher in r²SCAN than in the RPA with G₀W₀'s edge, and 0.42 higher in HSE06 (20 and 14% of G₀W₀'s gap). DD-PBE0's and HISS's differed from the RPA's by 2 and 4% of it (root mean squares). No energy or level of this defect in an amorphous film was compared with a measurement, so those and their trends with composition are unchecked. We found no sound measured energy of a peroxide of In, Ga or Zn. In crystals, the enthalpies of making Li₂O₂, SrO₂ and BaO₂ from their metals' oxides and O₂ were compared with measured ones, at 298 K and with r²SCAN's harmonic modes. HSE06's were too high by 0.29 eV for each added O (a root mean square; 49% of their size), which misses our bar of 0.2 eV, DD-PBE0's by 49%, HISS's by 41% and r²SCAN's by 27%. HSE06's changes between metals were off by 17% of the measured changes, within our bar of 50%. HSE06's gap of amorphous InGaZnO₄ is 21% under measured ones, and DD-PBE0's and HISS's are 8 to 9% over."], "members": [{"member": "In:Ga:Zn = 5:0:1, cooled at 30 K/ps", "note": "Over 14 of 14 sites, with a standard error of about 0.12. Hops were searched at 14 sites, which lets a form settle lower.", "HSE06, relaxed": -0.89}, {"member": "In:Ga:Zn = 4:1:1, cooled at 10 K/ps", "note": "Over 12 of 14 sites, with a standard error of about 0.08. Hops were searched at 14 sites, which lets a form settle lower.", "HSE06, relaxed": -0.81}, {"member": "In:Ga:Zn = 3:2:1, cooled at 10 K/ps", "note": "Over 16 of 16 sites, with a standard error of about 0.09. Hops were searched at 16 sites, which lets a form settle lower.", "HSE06, relaxed": -0.82}, {"member": "In:Ga:Zn = 2:3:1, cooled at 10 K/ps", "note": "Over 14 of 16 sites, with a standard error of about 0.12. Hops were searched at 16 sites, which lets a form settle lower.", "HSE06, relaxed": -0.81}, {"member": "In:Ga:Zn = 1:4:1, cooled at 10 K/ps", "note": "Over 15 of 16 sites, with a standard error of about 0.12. Hops were searched at 16 sites, which lets a form settle lower.", "HSE06, relaxed": -0.78}, {"member": "In:Ga:Zn = 0:5:1, cooled at 10 K/ps", "note": "Over 16 of 16 sites, with a standard error of about 0.09. Hops were searched at 16 sites, which lets a form settle lower.", "HSE06, relaxed": -0.78}]}, {"quantity": "the mean over sites of the formation energy at charge 0, in eV", "methods_and_checks": ["Plane-wave PAW DFT in our DFT code, in periodic amorphous cells of about 72 metal atoms that a learned potential quenched and r²SCAN relaxed. r²SCAN found the structures, and the hybrids are single points there. DD-PBE0 has 1/ε∞ of exact exchange, and HISS is a double range-separated hybrid. Each site is an O that was chosen at random, apart from its cell's others. \"HSE06, relaxed\" is no single point, but has each structure converged again in HSE06. At each charge DFT relaxed starting structures about the site. Where a first round of those gave a form of the wanted sort, with an even number of electrons, a learned potential proposed more. The lowest form of that sort was taken, which needn't be the lowest in the cell. Where hops were searched, it then settled, step by step, into any lower minimum that it reaches with its charge kept, either over less than 0.2 eV or, if that minimum is no hop away, by a way no higher than its lowest hop. The film wasn't annealed about it. At −2 the added O is an oxide ion like the rest, and is taken to be the one that is left over when all O are matched to the perfect film's sites by the least movement. At 0 two O are bonded, as a peroxide. The first starts lay within about 3.5 Å of the chosen O, and were followed wherever they relaxed to. The charge −1, which has one hole within 4.2 Å of the added O, was searched from their forms. A single hole counts as trapped if two atoms have at least 0.45 of its spin in r²SCAN, by Hirshfeld's moments. r²SCAN tends to spread a hole, and to distort the film too little about it. It may find none where a hybrid would, and the hybrids' single points may bind one too weakly. That, or a missed form, would make the correlation energy U too low. So a hole was also relaxed in HSE06 directly, with the metals pushed back from one O near the defect, and the spin set there. It began from r²SCAN's lowest minimum, or from the form with no hole, and r²SCAN's starts may include its result. In \"HSE06, relaxed\", levels and comparisons between sites take the lower of the two forms, unless that hole went over 4.2 Å away. Where it's over 0.1 eV the lower, those comparisons leave out the other methods' values that involve this charge, as a film's means always do. They leave out those values in every method where HSE06's hole didn't stay at the defect, and r²SCAN's lies over 0.2 eV above one that spread or went elsewhere. A formation energy has the Fermi level at the same method's conduction edge, counts O from ½O₂ at rest, and has Kumagai and Oba's correction for a charge's images. A level (q/q′) is the Fermi level at which those charges' lowest forms tie. Unless they say otherwise, levels are counted from the same method's conduction edge in the perfect cell, with its atoms at rest, so a positive one is in the band. The valence edge is that cell's highest filled level, and a level under it means that the holes would rather be in the band. Two charges' forms may lie at different places, and what is calculated from both then includes the energy of that move. A site that has no such form, as one that traps nothing, has no value. Two sites that lead to one form count once. The methods share their sites, so they can agree on a difference that is only the sites' scatter. At 30 sites of ten such defects in three compositions, r²SCAN's search was repeated with up to twice the starts and other random shakes. Of their 55 forms, 51 kept their energy within 0.05 eV. The other four differed by 0.3 to 0.5 eV (20 to 35% of r²SCAN's mean gap), two each way, so a search can miss a lower form. In cells four times as large, relaxed again in r²SCAN at the lower cutoff and with no new search, 55 formation energies moved by 0.13 eV, and 39 levels by 0.12 (root mean squares; both about 9% of that gap). Those of charged added O, of two holes and of two trapped electrons moved by up to 0.5. At the same structures, 16 r²SCAN levels differed in VASP by 0.04 eV, and 47 formation energies by 0.08 (root mean squares; 3 and 6% of that gap). From each method's conduction edge, 27 two-electron levels of added O, and of N, F or Cl in an O's place, lay on average 0.60 eV higher in r²SCAN than in the RPA with G₀W₀'s edge, and 0.42 higher in HSE06 (20 and 14% of G₀W₀'s gap). DD-PBE0's and HISS's differed from the RPA's by 2 and 4% of it (root mean squares). No energy or level of this defect in an amorphous film was compared with a measurement, so those and their trends with composition are unchecked. We found no sound measured energy of a peroxide of In, Ga or Zn. In crystals, the enthalpies of making Li₂O₂, SrO₂ and BaO₂ from their metals' oxides and O₂ were compared with measured ones, at 298 K and with r²SCAN's harmonic modes. HSE06's were too high by 0.29 eV for each added O (a root mean square; 49% of their size), which misses our bar of 0.2 eV, DD-PBE0's by 49%, HISS's by 41% and r²SCAN's by 27%. HSE06's changes between metals were off by 17% of the measured changes, within our bar of 50%. HSE06's gap of amorphous InGaZnO₄ is 21% under measured ones, and DD-PBE0's and HISS's are 8 to 9% over."], "members": [{"member": "In:Ga:Zn = 5:0:1, cooled at 30 K/ps", "note": "Over 14 of 14 sites, with a standard error of about 0.06. Hops were searched at 14 sites, which lets a form settle lower.", "r²SCAN": 0.53, "HSE06": 0.68, "DD-PBE0": 0.67, "HISS": 0.54, "HSE06, relaxed": 0.67}, {"member": "In:Ga:Zn = 4:1:1, cooled at 10 K/ps", "note": "Over 12 of 14 sites, with a standard error of about 0.07. Hops were searched at 14 sites, which lets a form settle lower.", "r²SCAN": 0.55, "HSE06": 0.73, "DD-PBE0": 0.72, "HISS": 0.63, "HSE06, relaxed": 0.73}, {"member": "In:Ga:Zn = 3:2:1, cooled at 10 K/ps", "note": "Over 16 of 16 sites, with a standard error of about 0.06. Hops were searched at 16 sites, which lets a form settle lower.", "r²SCAN": 0.74, "HSE06": 0.9, "DD-PBE0": 0.89, "HISS": 0.8, "HSE06, relaxed": 0.9}, {"member": "In:Ga:Zn = 2:3:1, cooled at 10 K/ps", "note": "Over 14 of 16 sites, with a standard error of about 0.06. Hops were searched at 16 sites, which lets a form settle lower.", "r²SCAN": 0.76, "HSE06": 0.98, "DD-PBE0": 0.97, "HISS": 0.93, "HSE06, relaxed": 0.97}, {"member": "In:Ga:Zn = 1:4:1, cooled at 10 K/ps", "note": "Over 15 of 16 sites, with a standard error of about 0.08. Hops were searched at 16 sites, which lets a form settle lower.", "r²SCAN": 0.75, "HSE06": 0.93, "DD-PBE0": 0.92, "HISS": 0.87, "HSE06, relaxed": 0.92}, {"member": "In:Ga:Zn = 0:5:1, cooled at 10 K/ps", "note": "Over 16 of 16 sites, with a standard error of about 0.06. Hops were searched at 16 sites, which lets a form settle lower.", "r²SCAN": 1.01, "HSE06": 1.18, "DD-PBE0": 1.16, "HISS": 1.12, "HSE06, relaxed": 1.17}], "agreement": {"margin": 0.12, "all methods": {"on_each_member's_sign": {"agree": 6, "disagree": 0}, "on_each_pair's_order": {"agree": 11, "disagree": 0, "too_close_to_tell": 4}}, "HSE06 against r²SCAN": {"on_each_member's_sign": {"agree": 6, "disagree": 0}, "on_each_pair's_order": {"agree": 11, "disagree": 0, "too_close_to_tell": 4}, "mean_difference": 0.177, "mean_absolute_difference_as_percent_of_the_mean_size": 24.4, "mean_absolute_difference_in_changes_between_members_as_percent_of_their_mean_size": 13.8}, "DD-PBE0 against r²SCAN": {"on_each_member's_sign": {"agree": 6, "disagree": 0}, "on_each_pair's_order": {"agree": 11, "disagree": 0, "too_close_to_tell": 4}, "mean_difference": 0.165, "mean_absolute_difference_as_percent_of_the_mean_size": 22.8, "mean_absolute_difference_in_changes_between_members_as_percent_of_their_mean_size": 14.1}, "HISS against r²SCAN": {"on_each_member's_sign": {"agree": 6, "disagree": 0}, "on_each_pair's_order": {"agree": 11, "disagree": 0, "too_close_to_tell": 4}, "mean_difference": 0.0917, "mean_absolute_difference_as_percent_of_the_mean_size": 12.7, "mean_absolute_difference_in_changes_between_members_as_percent_of_their_mean_size": 33.2}, "HSE06, relaxed against r²SCAN": {"on_each_member's_sign": {"agree": 6, "disagree": 0}, "on_each_pair's_order": {"agree": 11, "disagree": 0, "too_close_to_tell": 4}, "mean_difference": 0.17, "mean_absolute_difference_as_percent_of_the_mean_size": 23.5, "mean_absolute_difference_in_changes_between_members_as_percent_of_their_mean_size": 13.8}}}, {"quantity": "the mean over sites of the formation energy at charge −1, in eV", "methods_and_checks": ["Plane-wave PAW DFT in our DFT code, in periodic amorphous cells of about 72 metal atoms that a learned potential quenched and r²SCAN relaxed. r²SCAN found the structures, and the hybrids are single points there. DD-PBE0 has 1/ε∞ of exact exchange, and HISS is a double range-separated hybrid. Each site is an O that was chosen at random, apart from its cell's others. \"HSE06, relaxed\" is no single point, but has each structure converged again in HSE06. At each charge DFT relaxed starting structures about the site. Where a first round of those gave a form of the wanted sort, with an even number of electrons, a learned potential proposed more. The lowest form of that sort was taken, which needn't be the lowest in the cell. Where hops were searched, it then settled, step by step, into any lower minimum that it reaches with its charge kept, either over less than 0.2 eV or, if that minimum is no hop away, by a way no higher than its lowest hop. The film wasn't annealed about it. At −2 the added O is an oxide ion like the rest, and is taken to be the one that is left over when all O are matched to the perfect film's sites by the least movement. At 0 two O are bonded, as a peroxide. The first starts lay within about 3.5 Å of the chosen O, and were followed wherever they relaxed to. The charge −1, which has one hole within 4.2 Å of the added O, was searched from their forms. A single hole counts as trapped if two atoms have at least 0.45 of its spin in r²SCAN, by Hirshfeld's moments. r²SCAN tends to spread a hole, and to distort the film too little about it. It may find none where a hybrid would, and the hybrids' single points may bind one too weakly. That, or a missed form, would make the correlation energy U too low. So a hole was also relaxed in HSE06 directly, with the metals pushed back from one O near the defect, and the spin set there. It began from r²SCAN's lowest minimum, or from the form with no hole, and r²SCAN's starts may include its result. In \"HSE06, relaxed\", levels and comparisons between sites take the lower of the two forms, unless that hole went over 4.2 Å away. Where it's over 0.1 eV the lower, those comparisons leave out the other methods' values that involve this charge, as a film's means always do. They leave out those values in every method where HSE06's hole didn't stay at the defect, and r²SCAN's lies over 0.2 eV above one that spread or went elsewhere. A formation energy has the Fermi level at the same method's conduction edge, counts O from ½O₂ at rest, and has Kumagai and Oba's correction for a charge's images. A level (q/q′) is the Fermi level at which those charges' lowest forms tie. Unless they say otherwise, levels are counted from the same method's conduction edge in the perfect cell, with its atoms at rest, so a positive one is in the band. The valence edge is that cell's highest filled level, and a level under it means that the holes would rather be in the band. Two charges' forms may lie at different places, and what is calculated from both then includes the energy of that move. A site that has no such form, as one that traps nothing, has no value. Two sites that lead to one form count once. The methods share their sites, so they can agree on a difference that is only the sites' scatter. At 30 sites of ten such defects in three compositions, r²SCAN's search was repeated with up to twice the starts and other random shakes. Of their 55 forms, 51 kept their energy within 0.05 eV. The other four differed by 0.3 to 0.5 eV (20 to 35% of r²SCAN's mean gap), two each way, so a search can miss a lower form. In cells four times as large, relaxed again in r²SCAN at the lower cutoff and with no new search, 55 formation energies moved by 0.13 eV, and 39 levels by 0.12 (root mean squares; both about 9% of that gap). Those of charged added O, of two holes and of two trapped electrons moved by up to 0.5. At the same structures, 16 r²SCAN levels differed in VASP by 0.04 eV, and 47 formation energies by 0.08 (root mean squares; 3 and 6% of that gap). From each method's conduction edge, 27 two-electron levels of added O, and of N, F or Cl in an O's place, lay on average 0.60 eV higher in r²SCAN than in the RPA with G₀W₀'s edge, and 0.42 higher in HSE06 (20 and 14% of G₀W₀'s gap). DD-PBE0's and HISS's differed from the RPA's by 2 and 4% of it (root mean squares). No energy or level of this defect in an amorphous film was compared with a measurement, so those and their trends with composition are unchecked. We found no sound measured energy of a peroxide of In, Ga or Zn. In crystals, the enthalpies of making Li₂O₂, SrO₂ and BaO₂ from their metals' oxides and O₂ were compared with measured ones, at 298 K and with r²SCAN's harmonic modes. HSE06's were too high by 0.29 eV for each added O (a root mean square; 49% of their size), which misses our bar of 0.2 eV, DD-PBE0's by 49%, HISS's by 41% and r²SCAN's by 27%. HSE06's changes between metals were off by 17% of the measured changes, within our bar of 50%. HSE06's gap of amorphous InGaZnO₄ is 21% under measured ones, and DD-PBE0's and HISS's are 8 to 9% over."], "members": [{"member": "In:Ga:Zn = 5:0:1, cooled at 30 K/ps", "note": "Over 14 of 14 sites, with a standard error of about 0.07. Hops were searched at 14 sites, which lets a form settle lower.", "HSE06, relaxed": 0.66}, {"member": "In:Ga:Zn = 4:1:1, cooled at 10 K/ps", "note": "Over 13 of 14 sites, with a standard error of about 0.06. Hops were searched at 14 sites, which lets a form settle lower.", "HSE06, relaxed": 0.36}, {"member": "In:Ga:Zn = 3:2:1, cooled at 10 K/ps", "note": "Over 14 of 16 sites, with a standard error of about 0.04. Hops were searched at 16 sites, which lets a form settle lower.", "HSE06, relaxed": 0.42}, {"member": "In:Ga:Zn = 2:3:1, cooled at 10 K/ps", "note": "Over 16 of 16 sites, with a standard error of about 0.07. Hops were searched at 16 sites, which lets a form settle lower.", "HSE06, relaxed": 0.23}, {"member": "In:Ga:Zn = 1:4:1, cooled at 10 K/ps", "note": "Over 16 of 16 sites, with a standard error of about 0.08. Hops were searched at 16 sites, which lets a form settle lower.", "HSE06, relaxed": -0.06}, {"member": "In:Ga:Zn = 0:5:1, cooled at 10 K/ps", "note": "Over 14 of 16 sites, with a standard error of about 0.08. Hops were searched at 16 sites, which lets a form settle lower.", "HSE06, relaxed": -0.16}]}, {"quantity": "the mean over sites of the formation energy at charge −2, in eV", "methods_and_checks": ["Plane-wave PAW DFT in our DFT code, in periodic amorphous cells of about 72 metal atoms that a learned potential quenched and r²SCAN relaxed. r²SCAN found the structures, and the hybrids are single points there. DD-PBE0 has 1/ε∞ of exact exchange, and HISS is a double range-separated hybrid. Each site is an O that was chosen at random, apart from its cell's others. \"HSE06, relaxed\" is no single point, but has each structure converged again in HSE06. At each charge DFT relaxed starting structures about the site. Where a first round of those gave a form of the wanted sort, with an even number of electrons, a learned potential proposed more. The lowest form of that sort was taken, which needn't be the lowest in the cell. Where hops were searched, it then settled, step by step, into any lower minimum that it reaches with its charge kept, either over less than 0.2 eV or, if that minimum is no hop away, by a way no higher than its lowest hop. The film wasn't annealed about it. At −2 the added O is an oxide ion like the rest, and is taken to be the one that is left over when all O are matched to the perfect film's sites by the least movement. At 0 two O are bonded, as a peroxide. The first starts lay within about 3.5 Å of the chosen O, and were followed wherever they relaxed to. The charge −1, which has one hole within 4.2 Å of the added O, was searched from their forms. A single hole counts as trapped if two atoms have at least 0.45 of its spin in r²SCAN, by Hirshfeld's moments. r²SCAN tends to spread a hole, and to distort the film too little about it. It may find none where a hybrid would, and the hybrids' single points may bind one too weakly. That, or a missed form, would make the correlation energy U too low. So a hole was also relaxed in HSE06 directly, with the metals pushed back from one O near the defect, and the spin set there. It began from r²SCAN's lowest minimum, or from the form with no hole, and r²SCAN's starts may include its result. In \"HSE06, relaxed\", levels and comparisons between sites take the lower of the two forms, unless that hole went over 4.2 Å away. Where it's over 0.1 eV the lower, those comparisons leave out the other methods' values that involve this charge, as a film's means always do. They leave out those values in every method where HSE06's hole didn't stay at the defect, and r²SCAN's lies over 0.2 eV above one that spread or went elsewhere. A formation energy has the Fermi level at the same method's conduction edge, counts O from ½O₂ at rest, and has Kumagai and Oba's correction for a charge's images. A level (q/q′) is the Fermi level at which those charges' lowest forms tie. Unless they say otherwise, levels are counted from the same method's conduction edge in the perfect cell, with its atoms at rest, so a positive one is in the band. The valence edge is that cell's highest filled level, and a level under it means that the holes would rather be in the band. Two charges' forms may lie at different places, and what is calculated from both then includes the energy of that move. A site that has no such form, as one that traps nothing, has no value. Two sites that lead to one form count once. The methods share their sites, so they can agree on a difference that is only the sites' scatter. At 30 sites of ten such defects in three compositions, r²SCAN's search was repeated with up to twice the starts and other random shakes. Of their 55 forms, 51 kept their energy within 0.05 eV. The other four differed by 0.3 to 0.5 eV (20 to 35% of r²SCAN's mean gap), two each way, so a search can miss a lower form. In cells four times as large, relaxed again in r²SCAN at the lower cutoff and with no new search, 55 formation energies moved by 0.13 eV, and 39 levels by 0.12 (root mean squares; both about 9% of that gap). Those of charged added O, of two holes and of two trapped electrons moved by up to 0.5. At the same structures, 16 r²SCAN levels differed in VASP by 0.04 eV, and 47 formation energies by 0.08 (root mean squares; 3 and 6% of that gap). From each method's conduction edge, 27 two-electron levels of added O, and of N, F or Cl in an O's place, lay on average 0.60 eV higher in r²SCAN than in the RPA with G₀W₀'s edge, and 0.42 higher in HSE06 (20 and 14% of G₀W₀'s gap). DD-PBE0's and HISS's differed from the RPA's by 2 and 4% of it (root mean squares). No energy or level of this defect in an amorphous film was compared with a measurement, so those and their trends with composition are unchecked. We found no sound measured energy of a peroxide of In, Ga or Zn. In crystals, the enthalpies of making Li₂O₂, SrO₂ and BaO₂ from their metals' oxides and O₂ were compared with measured ones, at 298 K and with r²SCAN's harmonic modes. HSE06's were too high by 0.29 eV for each added O (a root mean square; 49% of their size), which misses our bar of 0.2 eV, DD-PBE0's by 49%, HISS's by 41% and r²SCAN's by 27%. HSE06's changes between metals were off by 17% of the measured changes, within our bar of 50%. HSE06's gap of amorphous InGaZnO₄ is 21% under measured ones, and DD-PBE0's and HISS's are 8 to 9% over."], "members": [{"member": "In:Ga:Zn = 5:0:1, cooled at 30 K/ps", "note": "Over 14 of 14 sites, with a standard error of about 0.07. Hops were searched at 14 sites, which lets a form settle lower.", "r²SCAN": -0.15, "HSE06": -0.17, "DD-PBE0": -0.74, "HISS": -1.16, "HSE06, relaxed": -0.25}, {"member": "In:Ga:Zn = 4:1:1, cooled at 10 K/ps", "note": "Over 13 of 14 sites, with a standard error of about 0.09. Hops were searched at 14 sites, which lets a form settle lower.", "r²SCAN": -0.63, "HSE06": -0.76, "DD-PBE0": -1.44, "HISS": -1.83, "HSE06, relaxed": -0.84}, {"member": "In:Ga:Zn = 3:2:1, cooled at 10 K/ps", "note": "Over 15 of 16 sites, with a standard error of about 0.07. Hops were searched at 16 sites, which lets a form settle lower.", "r²SCAN": -0.7, "HSE06": -0.82, "DD-PBE0": -1.58, "HISS": -1.79, "HSE06, relaxed": -0.9}, {"member": "In:Ga:Zn = 2:3:1, cooled at 10 K/ps", "note": "Over 16 of 16 sites, with a standard error of about 0.09. Hops were searched at 16 sites, which lets a form settle lower.", "r²SCAN": -1.16, "HSE06": -1.25, "DD-PBE0": -2.12, "HISS": -2.14, "HSE06, relaxed": -1.32}, {"member": "In:Ga:Zn = 1:4:1, cooled at 10 K/ps", "note": "Over 15 of 16 sites, with a standard error of about 0.12. Hops were searched at 16 sites, which lets a form settle lower.", "r²SCAN": -1.58, "HSE06": -1.79, "DD-PBE0": -2.78, "HISS": -2.75, "HSE06, relaxed": -1.85}, {"member": "In:Ga:Zn = 0:5:1, cooled at 10 K/ps", "note": "Over 13 of 16 sites, with a standard error of about 0.11. Hops were searched at 16 sites, which lets a form settle lower.", "r²SCAN": -1.97, "HSE06": -2.24, "DD-PBE0": -3.35, "HISS": -3.16, "HSE06, relaxed": -2.29}], "agreement": {"margin": 0.17, "all methods": {"on_each_member's_sign": {"agree": 5, "disagree": 0, "too_close_to_tell": 1}, "on_each_pair's_order": {"agree": 14, "disagree": 0, "too_close_to_tell": 1}}, "HSE06 against r²SCAN": {"on_each_member's_sign": {"agree": 5, "disagree": 0, "too_close_to_tell": 1}, "on_each_pair's_order": {"agree": 14, "disagree": 0, "too_close_to_tell": 1}, "mean_difference": -0.14, "mean_absolute_difference_as_percent_of_the_mean_size": 13.6, "mean_absolute_difference_in_changes_between_members_as_percent_of_their_mean_size": 13.1}, "DD-PBE0 against r²SCAN": {"on_each_member's_sign": {"agree": 5, "disagree": 0, "too_close_to_tell": 1}, "on_each_pair's_order": {"agree": 14, "disagree": 0, "too_close_to_tell": 1}, "mean_difference": -0.97, "mean_absolute_difference_as_percent_of_the_mean_size": 94.0, "mean_absolute_difference_in_changes_between_members_as_percent_of_their_mean_size": 41.9}, "HISS against r²SCAN": {"on_each_member's_sign": {"agree": 5, "disagree": 0, "too_close_to_tell": 1}, "on_each_pair's_order": {"agree": 14, "disagree": 0, "too_close_to_tell": 1}, "mean_difference": -1.11, "mean_absolute_difference_as_percent_of_the_mean_size": 107.3, "mean_absolute_difference_in_changes_between_members_as_percent_of_their_mean_size": 13.9}, "HSE06, relaxed against r²SCAN": {"on_each_member's_sign": {"agree": 5, "disagree": 0, "too_close_to_tell": 1}, "on_each_pair's_order": {"agree": 14, "disagree": 0, "too_close_to_tell": 1}, "mean_difference": -0.21, "mean_absolute_difference_as_percent_of_the_mean_size": 20.4, "mean_absolute_difference_in_changes_between_members_as_percent_of_their_mean_size": 11.6}}}]}